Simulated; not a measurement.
{"material": "Tc in Ru at 600 K", "family": "solutes at the grain boundaries of liners, plugs and other chip metals", "design": {"metal": "Ru", "solute": "Tc", "kelvin": 600}, "subject": "A solute's segregation to high-angle grain boundaries of a metal", "method": "The DFT code: r²SCAN with PAW at 420 eV and Gaussian smearing of 0.2 eV, extrapolated to none, with spin where the host is Co, and a starting spin on solutes that may keep one. One solute lies in a crystal of 96 to 128 atoms, or at one of three high-angle boundaries in a periodic bicrystal of 80 to 112. The learned potential PET-OMat (or PET-MAD, for Ti, and for O and F in Co, Mo and W) picks up to four sites at each, and DFT relaxes them. The boundaries' widths, the harmonic vibrations and the thermal expansion come from such a potential. White and Coghlan's isotherm combines the sites. Each energy is corrected, from DFT's stress, for the strain that the cell would release if the grain could swell or the boundary widen. The boundary's stiffness is the potential's.", "check_against_measurements": {"summary": "No usable free energy of one solute was found measured in any of these metals, so the checks are on others. On fourteen pairs in Cu, Ni, Al, Pt and Nb, the change between two solutes was 0.28 eV off, against 0.46 for predicting no change, and on ten in Fe it was 0.55 against 0.35, mostly since P and S were 1.1 and 0.7 eV too strong, with nearly every large change in the right direction. The measured values were about 0.6 of ours, so the error grows with the strength. Four pairs in hcp metals were checked, which is too few for a verdict. Ca and Y in Mg (−0.37 and −0.25 eV) were near the −0.32 and −0.27 that we derived from single boundaries' profiles (Mouhib 2024, whose own value from the peak is about −0.16, and Robson 2016). Co and Cr in Zr were too strong by 1.2 and 0.5 eV, against tracer diffusion's −0.07 and 0 (Corvalán Moya 2007), and the cause is unchecked. In an as-grown Ru film, which needn't be at equilibrium, one impurity that segregates in our calculation wasn't enriched at the boundaries (Wang and co-workers). Nothing checks the deepest site or the added volume, and the clean boundaries' energies, which the reports print, failed a check against hot metals, by threefold in W and Mo.", "properties": {"free energy of segregation to the boundaries": {"bar": "unchecked", "least_change_taken_as_resolved": "0.7 eV"}}, "failed": {"a clean boundary's energy": "an error in a change of 0.60 in the logarithm, against a bar of 0.30 and 0.50 for predicting no change"}}, "limits": "Three ordered boundaries stand for a polycrystal's. The sites fill independently, so solutes neither attract nor repel one another, beyond their own images 5 to 10 Å away. Whether the solute would dissolve or precipitate isn't tested. A site is set aside if the boundary rebuilds around it and stays so without the solute. In the small cell one grain can slide about 1 Å towards a solute. Such sites are kept, and their number is rough. A solute with no preference comes out near −0.05 eV, since the sites that are counted can make several monolayers. The boundaries in Ti, hcp Co and Au include twins or other boundaries of low energy, since some that are more general rebuild in the potential. r²SCAN in the DFT code gives hcp Co a fault of −75 mJ/m², against a measured 27 (Korner 1983), and magnetises Pd, which is held nonmagnetic here. The causes are unchecked. A solute with spin starts from one state in each cell, and no lower one is sought. In test cells of non-magnetic metals, of which only Cu's had a grain boundary, other starts lowered none by more than 0.13 eV, except Co in Au (0.7 eV). At the twist boundaries of Ti and hcp Co, the k-mesh lacks some of the cell's symmetry along its long axis, which the DFT code may warn of. The effect wasn't measured.", "values": [{"property": "volume that one dissolved atom adds", "value": 0.577, "unit": "Å³"}, {"property": "free energy of segregation to the boundaries", "value": -0.059, "unit": "eV"}, {"property": "segregation energy at the deepest site that was calculated", "value": -0.039, "unit": "eV"}], "free_energy_of_segregation_eV_by_kelvin": {"400": -0.039, "500": -0.049, "600": -0.059, "700": -0.069, "800": -0.079, "900": -0.089}, "report": "Ru is hcp here, with a = 2.704 Å, c = 4.262 Å and a bulk modulus of 339 GPa.\nIn the grain, Tc (in place of one Ru, 12 neighbours at 2.64–2.71 Å and the next at 3.78) changes the volume by +0.58 Å³, or +4% of one Ru atom's. The learned potential PET-OMat relaxed that cell, and r²SCAN's forces on it were too small to ask for a further step.\nThe energy to move one Tc from the grain to each site, without vibrations, so that a negative one attracts it. The learned potential PET-OMat picked and first relaxed these sites, and r²SCAN in the DFT code relaxed them further wherever its forces asked for that. A site's number names a place in that clean boundary, and is the same for every solute in this metal. Its count can take in other sites that are nearly alike.\n  Σ7(21-30) tilt, clean 1.90 J/m² at 0 K:\n    +0.01 eV, counted as 13.1 sites/nm² (in place of one Ru, 0.0 Å from site 5, 12 neighbours at 2.59–3.11 Å and the next at 3.64)\n    +0.02 eV, counted as 19.7 sites/nm² (in place of one Ru, 0.0 Å from site 8, with like sites only 2.66 Å apart, 12 neighbours at 2.63–2.73 Å and the next at 3.63)\n    +0.02 eV, counted as 6.6 sites/nm² (in place of one Ru, 0.0 Å from site 3, 11 neighbours at 2.39–3.11 Å and the next at 3.59)\n  (11-22) twin, clean 0.77 J/m² at 0 K:\n    +0.00 eV, counted as 42.3 sites/nm² (in place of one Ru, 0.0 Å from site 2, with like sites only 2.65 Å apart, 12 neighbours at 2.60–2.75 Å and the next at 3.74)\n    +0.00 eV, counted as 8.5 sites/nm² (in place of one Ru, 0.0 Å from site 3, with like sites only 2.65 Å apart, 12 neighbours at 2.65–2.76 Å and the next at 3.81)\n    +0.00 eV, counted as 16.9 sites/nm² (in place of one Ru, 0.0 Å from site 1, with like sites only 2.50 Å apart, 11 neighbours at 2.48–2.77 Å and the next at 3.62)\n  Σ7(0001) twist, clean 1.19 J/m² at 0 K:\n    -0.04 eV, counted as 4.5 sites/nm² (in place of one Ru, 0.1 Å from site 16, with like sites only 2.69 Å apart, 12 neighbours at 2.59–2.72 Å and the next at 3.71)\n    -0.00 eV, counted as 20.3 sites/nm² (in place of one Ru, 0.0 Å from site 4, 11 neighbours at 2.61–2.75 Å and the next at 3.22)\nTo the three boundaries together, at 600 K and a quarter of a monolayer, the free energy of segregation is -0.06 eV. It would be -0.06 without the vibrations and thermal expansion, which are the learned potential's, on the structures that it relaxed.", "cells": [{"cell": "clean grain", "k_mesh": [5, 5, 5], "energy_eV": -565507.420461315, "stress_GPa": [[-0.1759, 0.0, -0.0], [0.0, -0.1759, -0.0], [-0.0, -0.0, -0.1115]], "total_site_moment_bohr_magnetons": 0.0, "start_made_by": "the ideal lattice", "start_angstrom": {"symbols": ["Ru", "Ru", "Ru", "Ru", "Ru", "Ru", "Ru", "Ru", "Ru", "Ru", "Ru", "Ru", "Ru", "Ru", "Ru", "Ru", "Ru", "Ru", "Ru", "Ru", "Ru", "Ru", "Ru", "Ru", "Ru", "Ru", "Ru", "Ru", "Ru", "Ru", "Ru", "Ru", "Ru", "Ru", "Ru", "Ru", "Ru", "Ru", "Ru", "Ru", "Ru", "Ru", "Ru", "Ru", "Ru", "Ru", "Ru", "Ru", "Ru", "Ru", "Ru", "Ru", "Ru", "Ru", "Ru", "Ru", "Ru", "Ru", "Ru", "Ru", "Ru", "Ru", "Ru", "Ru", "Ru", "Ru", "Ru", "Ru", "Ru", "Ru", "Ru", "Ru", "Ru", "Ru", "Ru", "Ru", "Ru", "Ru", "Ru", "Ru", "Ru", "Ru", "Ru", "Ru", "Ru", "Ru", "Ru", "Ru", "Ru", "Ru", "Ru", "Ru", "Ru", "Ru", "Ru", "Ru"], "cell": [[10.8148, 0.0, 0.0], [-5.4074, 9.365892, 0.0], [0.0, 0.0, 12.7848]], "positions": [[0.0, 0.0, 0.0], [0.0, 1.560982, 2.1308], [0.0, 0.0, 4.2616], [0.0, 1.560982, 6.3924], [0.0, 0.0, 8.5232], [0.0, 1.560982, 10.654], [-1.35185, 2.341473, 0.0], [-1.35185, 3.902455, 2.1308], [-1.35185, 2.341473, 4.2616], [-1.35185, 3.902455, 6.3924], [-1.35185, 2.341473, 8.5232], [-1.35185, 3.902455, 10.654], [-2.7037, 4.682946, 0.0], [-2.7037, 6.243928, 2.1308], [-2.7037, 4.682946, 4.2616], [-2.7037, 6.243928, 6.3924], [-2.7037, 4.682946, 8.5232], [-2.7037, 6.243928, 10.654], [-4.05555, 7.024419, 0.0], [-4.05555, 8.585401, 2.1308], [-4.05555, 7.024419, 4.2616], [-4.05555, 8.585401, 6.3924], [-4.05555, 7.024419, 8.5232], [-4.05555, 8.585401, 10.654], [2.7037, 0.0, 0.0], [2.7037, 1.560982, 2.1308], [2.7037, 0.0, 4.2616], [2.7037, 1.560982, 6.3924], [2.7037, 0.0, 8.5232], [2.7037, 1.560982, 10.654], [1.35185, 2.341473, 0.0], [1.35185, 3.902455, 2.1308], [1.35185, 2.341473, 4.2616], [1.35185, 3.902455, 6.3924], [1.35185, 2.341473, 8.5232], [1.35185, 3.902455, 10.654], [0.0, 4.682946, 0.0], [0.0, 6.243928, 2.1308], [0.0, 4.682946, 4.2616], [0.0, 6.243928, 6.3924], [0.0, 4.682946, 8.5232], [0.0, 6.243928, 10.654], [-1.35185, 7.024419, 0.0], [-1.35185, 8.585401, 2.1308], [-1.35185, 7.024419, 4.2616], [-1.35185, 8.585401, 6.3924], [-1.35185, 7.024419, 8.5232], [-1.35185, 8.585401, 10.654], [5.4074, 0.0, 0.0], [5.4074, 1.560982, 2.1308], [5.4074, 0.0, 4.2616], [5.4074, 1.560982, 6.3924], [5.4074, 0.0, 8.5232], [5.4074, 1.560982, 10.654], [4.05555, 2.341473, 0.0], [4.05555, 3.902455, 2.1308], [4.05555, 2.341473, 4.2616], [4.05555, 3.902455, 6.3924], [4.05555, 2.341473, 8.5232], [4.05555, 3.902455, 10.654], [2.7037, 4.682946, 0.0], [2.7037, 6.243928, 2.1308], [2.7037, 4.682946, 4.2616], [2.7037, 6.243928, 6.3924], [2.7037, 4.682946, 8.5232], [2.7037, 6.243928, 10.654], [1.35185, 7.024419, 0.0], [1.35185, 8.585401, 2.1308], [1.35185, 7.024419, 4.2616], [1.35185, 8.585401, 6.3924], [1.35185, 7.024419, 8.5232], [1.35185, 8.585401, 10.654], [8.1111, 0.0, 0.0], [8.1111, 1.560982, 2.1308], [8.1111, 0.0, 4.2616], [8.1111, 1.560982, 6.3924], [8.1111, 0.0, 8.5232], [8.1111, 1.560982, 10.654], [6.75925, 2.341473, 0.0], [6.75925, 3.902455, 2.1308], [6.75925, 2.341473, 4.2616], [6.75925, 3.902455, 6.3924], [6.75925, 2.341473, 8.5232], [6.75925, 3.902455, 10.654], [5.4074, 4.682946, 0.0], [5.4074, 6.243928, 2.1308], [5.4074, 4.682946, 4.2616], [5.4074, 6.243928, 6.3924], [5.4074, 4.682946, 8.5232], [5.4074, 6.243928, 10.654], [4.05555, 7.024419, 0.0], [4.05555, 8.585401, 2.1308], [4.05555, 7.024419, 4.2616], [4.05555, 8.585401, 6.3924], [4.05555, 7.024419, 8.5232], [4.05555, 8.585401, 10.654]]}, "relaxed_by_dft_angstrom": {"symbols": ["Ru", "Ru", "Ru", "Ru", "Ru", "Ru", "Ru", "Ru", "Ru", "Ru", "Ru", "Ru", "Ru", "Ru", "Ru", "Ru", "Ru", "Ru", "Ru", "Ru", "Ru", "Ru", "Ru", "Ru", "Ru", "Ru", "Ru", "Ru", "Ru", "Ru", "Ru", "Ru", "Ru", "Ru", "Ru", "Ru", "Ru", "Ru", "Ru", "Ru", "Ru", "Ru", "Ru", "Ru", "Ru", "Ru", "Ru", "Ru", "Ru", "Ru", "Ru", "Ru", "Ru", "Ru", "Ru", "Ru", "Ru", "Ru", "Ru", "Ru", "Ru", "Ru", "Ru", "Ru", "Ru", "Ru", "Ru", "Ru", "Ru", "Ru", "Ru", "Ru", "Ru", "Ru", "Ru", "Ru", "Ru", "Ru", "Ru", "Ru", "Ru", "Ru", "Ru", "Ru", "Ru", "Ru", "Ru", "Ru", "Ru", "Ru", "Ru", "Ru", "Ru", "Ru", "Ru", "Ru"], "cell": [[10.8148, 0.0, 0.0], [-5.4074, 9.365892, 0.0], [0.0, 0.0, 12.7848]], "positions": [[-0.0, -0.0, -0.0], [0.0, 1.560982, 2.1308], [-0.0, -0.0, 4.2616], [0.0, 1.560982, 6.3924], [-0.0, -0.0, 8.5232], [0.0, 1.560982, 10.654], [-1.35185, 2.341473, -0.0], [-1.35185, 3.902455, 2.1308], [-1.35185, 2.341473, 4.2616], [-1.35185, 3.902455, 6.3924], [-1.35185, 2.341473, 8.5232], [-1.35185, 3.902455, 10.654], [-2.7037, 4.682946, -0.0], [-2.7037, 6.243928, 2.1308], [-2.7037, 4.682946, 4.2616], [-2.7037, 6.243928, 6.3924], [-2.7037, 4.682946, 8.5232], [-2.7037, 6.243928, 10.654], [-4.05555, 7.024419, -0.0], [-4.05555, 8.585401, 2.1308], [-4.05555, 7.024419, 4.2616], [-4.05555, 8.585401, 6.3924], [-4.05555, 7.024419, 8.5232], [-4.05555, 8.585401, 10.654], [2.7037, -0.0, -0.0], [2.7037, 1.560982, 2.1308], [2.7037, -0.0, 4.2616], [2.7037, 1.560982, 6.3924], [2.7037, -0.0, 8.5232], [2.7037, 1.560982, 10.654], [1.35185, 2.341473, -0.0], [1.35185, 3.902455, 2.1308], [1.35185, 2.341473, 4.2616], [1.35185, 3.902455, 6.3924], [1.35185, 2.341473, 8.5232], [1.35185, 3.902455, 10.654], [-0.0, 4.682946, -0.0], [0.0, 6.243928, 2.1308], [-0.0, 4.682946, 4.2616], [0.0, 6.243928, 6.3924], [-0.0, 4.682946, 8.5232], [0.0, 6.243928, 10.654], [-1.35185, 7.024419, -0.0], [-1.35185, 8.585401, 2.1308], [-1.35185, 7.024419, 4.2616], [-1.35185, 8.585401, 6.3924], [-1.35185, 7.024419, 8.5232], [-1.35185, 8.585401, 10.654], [5.4074, -0.0, -0.0], [5.4074, 1.560982, 2.1308], [5.4074, -0.0, 4.2616], [5.4074, 1.560982, 6.3924], [5.4074, -0.0, 8.5232], [5.4074, 1.560982, 10.654], [4.05555, 2.341473, -0.0], [4.05555, 3.902455, 2.1308], [4.05555, 2.341473, 4.2616], [4.05555, 3.902455, 6.3924], [4.05555, 2.341473, 8.5232], [4.05555, 3.902455, 10.654], [2.7037, 4.682946, -0.0], [2.7037, 6.243928, 2.1308], [2.7037, 4.682946, 4.2616], [2.7037, 6.243928, 6.3924], [2.7037, 4.682946, 8.5232], [2.7037, 6.243928, 10.654], [1.35185, 7.024419, -0.0], [1.35185, 8.585401, 2.1308], [1.35185, 7.024419, 4.2616], [1.35185, 8.585401, 6.3924], [1.35185, 7.024419, 8.5232], [1.35185, 8.585401, 10.654], [8.1111, -0.0, -0.0], [8.1111, 1.560982, 2.1308], [8.1111, -0.0, 4.2616], [8.1111, 1.560982, 6.3924], [8.1111, -0.0, 8.5232], [8.1111, 1.560982, 10.654], [6.75925, 2.341473, -0.0], [6.75925, 3.902455, 2.1308], [6.75925, 2.341473, 4.2616], [6.75925, 3.902455, 6.3924], [6.75925, 2.341473, 8.5232], [6.75925, 3.902455, 10.654], [5.4074, 4.682946, -0.0], [5.4074, 6.243928, 2.1308], [5.4074, 4.682946, 4.2616], [5.4074, 6.243928, 6.3924], [5.4074, 4.682946, 8.5232], [5.4074, 6.243928, 10.654], [4.05555, 7.024419, -0.0], [4.05555, 8.585401, 2.1308], [4.05555, 7.024419, 4.2616], [4.05555, 8.585401, 6.3924], [4.05555, 7.024419, 8.5232], [4.05555, 8.585401, 10.654]]}}, {"cell": "grain with one Tc", "site": "in place of one Ru, 12 neighbours at 2.64–2.71 Å and the next at 3.78", "energy_from_the_grain_eV": 0.0, "k_mesh": [5, 5, 5], "energy_eV": -565026.575504177, "stress_GPa": [[-0.3263, -0.0, -0.0], [-0.0, -0.3263, -0.0], [-0.0, -0.0, -0.2634]], "total_site_moment_bohr_magnetons": 0.0, "start_made_by": "relaxation in the learned potential PET-OMat", "start_angstrom": {"symbols": ["Tc", "Ru", "Ru", "Ru", "Ru", "Ru", "Ru", "Ru", "Ru", "Ru", "Ru", "Ru", "Ru", "Ru", "Ru", "Ru", "Ru", "Ru", "Ru", "Ru", "Ru", "Ru", "Ru", "Ru", "Ru", "Ru", "Ru", "Ru", "Ru", "Ru", "Ru", "Ru", "Ru", "Ru", "Ru", "Ru", "Ru", "Ru", "Ru", "Ru", "Ru", "Ru", "Ru", "Ru", "Ru", "Ru", "Ru", "Ru", "Ru", "Ru", "Ru", "Ru", "Ru", "Ru", "Ru", "Ru", "Ru", "Ru", "Ru", "Ru", "Ru", "Ru", "Ru", "Ru", "Ru", "Ru", "Ru", "Ru", "Ru", "Ru", "Ru", "Ru", "Ru", "Ru", "Ru", "Ru", "Ru", "Ru", "Ru", "Ru", "Ru", "Ru", "Ru", "Ru", "Ru", "Ru", "Ru", "Ru", "Ru", "Ru", "Ru", "Ru", "Ru", "Ru", "Ru", "Ru"], "cell": [[10.8148, 0.0, 0.0], [-5.4074, 9.365892, 0.0], [0.0, 0.0, 12.7848]], "positions": [[0.000944, 0.003896, 0.004883], [0.000944, 1.566221, 2.134606], [0.000944, 0.003896, 4.26252], [0.000944, 1.56351, 6.397283], [0.000944, 0.003896, 8.532046], [0.000944, 1.566221, 10.659961], [-1.355156, 2.345533, 0.004883], [-1.350815, 3.905657, 2.136419], [-1.352095, 2.345566, 4.269469], [-1.351109, 3.907109, 6.397283], [-1.352095, 2.345566, 8.525098], [-1.350815, 3.905657, 10.658148], [-2.702237, 4.687142, 0.004883], [-2.703312, 6.24825, 2.136419], [-2.702875, 4.686773, 4.266143], [-2.702202, 6.24727, 6.397283], [-2.702875, 4.686773, 8.528423], [-2.703312, 6.24825, 10.658148], [-4.05659, 7.024553, 0.004883], [-4.053443, 8.588626, 2.134606], [-4.055031, 7.027187, 4.269469], [-4.055791, 8.589982, 6.397283], [-4.055031, 7.027187, 8.525098], [-4.053443, 8.588626, 10.659961], [2.70691, 0.007495, 0.004883], [2.704231, 1.56464, 2.136674], [2.705409, 0.004828, 4.269469], [2.704793, 1.564964, 6.397283], [2.705409, 0.004828, 8.525098], [2.704231, 1.56464, 10.657892], [1.357044, 2.345533, 0.004883], [1.352703, 3.905657, 2.136419], [1.353983, 2.345566, 4.269469], [1.352997, 3.907109, 6.397283], [1.353983, 2.345566, 8.525098], [1.352703, 3.905657, 10.658148], [0.000944, 4.685577, 0.004883], [0.000944, 6.247824, 2.13522], [0.000944, 4.686921, 4.267102], [0.000944, 6.247824, 6.397283], [0.000944, 4.686921, 8.527464], [0.000944, 6.247824, 10.659347], [-1.352002, 7.028948, 0.004883], [-1.351553, 8.589566, 2.136419], [-1.350838, 7.028276, 4.267102], [-1.350148, 8.589095, 6.397283], [-1.350838, 7.028276, 8.527464], [-1.351553, 8.589566, 10.658148], [5.408344, 0.003297, 0.004883], [5.408344, 1.56479, 2.135075], [5.408344, 0.004034, 4.266143], [5.408344, 1.564972, 6.397283], [5.408344, 0.004034, 8.528423], [5.408344, 1.56479, 10.659491], [4.05537, 2.344721, 0.004883], [4.056418, 3.906396, 2.135075], [4.056831, 2.345564, 4.266436], [4.056575, 3.906305, 6.397283], [4.056831, 2.345564, 8.52813], [4.056418, 3.906396, 10.659491], [2.704125, 4.687142, 0.004883], [2.7052, 6.24825, 2.136419], [2.704763, 4.686773, 4.266143], [2.70409, 6.24727, 6.397283], [2.704763, 4.686773, 8.528423], [2.7052, 6.24825, 10.658148], [1.35389, 7.028948, 0.004883], [1.353441, 8.589566, 2.136419], [1.352726, 7.028276, 4.267102], [1.352036, 8.589095, 6.397283], [1.352726, 7.028276, 8.527464], [1.353441, 8.589566, 10.658148], [8.109778, 0.007495, 0.004883], [8.112457, 1.56464, 2.136674], [8.11128, 0.004828, 4.269469], [8.111896, 1.564964, 6.397283], [8.11128, 0.004828, 8.525098], [8.112457, 1.56464, 10.657892], [6.761318, 2.344721, 0.004883], [6.760271, 3.906396, 2.135075], [6.759858, 2.345564, 4.266436], [6.760113, 3.906305, 6.397283], [6.759858, 2.345564, 8.52813], [6.760271, 3.906396, 10.659491], [5.408344, 4.68814, 0.004883], [5.408344, 6.248301, 2.136674], [5.408344, 4.686454, 4.266436], [5.408344, 6.247653, 6.397283], [5.408344, 4.686454, 8.52813], [5.408344, 6.248301, 10.657892], [4.058478, 7.024553, 0.004883], [4.055331, 8.588626, 2.134606], [4.056919, 7.027187, 4.269469], [4.05768, 8.589982, 6.397283], [4.056919, 7.027187, 8.525098], [4.055331, 8.588626, 10.659961]]}, "relaxed_by_dft_angstrom": {"symbols": ["Tc", "Ru", "Ru", "Ru", "Ru", "Ru", "Ru", "Ru", "Ru", "Ru", "Ru", "Ru", "Ru", "Ru", "Ru", "Ru", "Ru", "Ru", "Ru", "Ru", "Ru", "Ru", "Ru", "Ru", "Ru", "Ru", "Ru", "Ru", "Ru", "Ru", "Ru", "Ru", "Ru", "Ru", "Ru", "Ru", "Ru", "Ru", "Ru", "Ru", "Ru", "Ru", "Ru", "Ru", "Ru", "Ru", "Ru", "Ru", "Ru", "Ru", "Ru", "Ru", "Ru", "Ru", "Ru", "Ru", "Ru", "Ru", "Ru", "Ru", "Ru", "Ru", "Ru", "Ru", "Ru", "Ru", "Ru", "Ru", "Ru", "Ru", "Ru", "Ru", "Ru", "Ru", "Ru", "Ru", "Ru", "Ru", "Ru", "Ru", "Ru", "Ru", "Ru", "Ru", "Ru", "Ru", "Ru", "Ru", "Ru", "Ru", "Ru", "Ru", "Ru", "Ru", "Ru", "Ru"], "cell": [[10.8148, 0.0, 0.0], [-5.4074, 9.365892, 0.0], [0.0, 0.0, 12.7848]], "positions": [[0.000944, 0.003896, 0.004883], [0.000944, 1.566221, 2.134606], [0.000944, 0.003896, 4.26252], [0.000944, 1.56351, 6.397283], [0.000944, 0.003896, 8.532046], [0.000944, 1.566221, 10.659961], [-1.355156, 2.345533, 0.004883], [-1.350815, 3.905657, 2.136419], [-1.352095, 2.345566, 4.269469], [-1.351109, 3.907109, 6.397283], [-1.352095, 2.345566, 8.525098], [-1.350815, 3.905657, 10.658148], [-2.702237, 4.687142, 0.004883], [-2.703312, 6.24825, 2.136419], [-2.702875, 4.686774, 4.266143], [-2.702202, 6.24727, 6.397283], [-2.702875, 4.686774, 8.528423], [-2.703312, 6.24825, 10.658148], [-4.05659, 7.024553, 0.004883], [-4.053443, 8.588626, 2.134606], [-4.055031, 7.027187, 4.269469], [-4.055791, 8.589982, 6.397283], [-4.055031, 7.027187, 8.525098], [-4.053443, 8.588626, 10.659961], [2.70691, 0.007495, 0.004883], [2.704231, 1.56464, 2.136674], [2.705409, 0.004828, 4.269469], [2.704793, 1.564964, 6.397283], [2.705409, 0.004828, 8.525098], [2.704231, 1.56464, 10.657892], [1.357044, 2.345533, 0.004883], [1.352703, 3.905657, 2.136419], [1.353983, 2.345566, 4.269469], [1.352997, 3.907109, 6.397283], [1.353983, 2.345566, 8.525098], [1.352703, 3.905657, 10.658148], [0.000944, 4.685577, 0.004883], [0.000944, 6.247824, 2.13522], [0.000944, 4.686921, 4.267102], [0.000944, 6.247824, 6.397283], [0.000944, 4.686921, 8.527464], [0.000944, 6.247824, 10.659347], [-1.352002, 7.028948, 0.004883], [-1.351553, 8.589566, 2.136419], [-1.350838, 7.028276, 4.267102], [-1.350148, 8.589095, 6.397283], [-1.350838, 7.028276, 8.527464], [-1.351553, 8.589566, 10.658148], [5.408344, 0.003297, 0.004883], [5.408344, 1.56479, 2.135075], [5.408344, 0.004034, 4.266143], [5.408344, 1.564972, 6.397283], [5.408344, 0.004034, 8.528423], [5.408344, 1.56479, 10.659491], [4.05537, 2.344721, 0.004883], [4.056417, 3.906396, 2.135075], [4.056831, 2.345564, 4.266436], [4.056575, 3.906305, 6.397283], [4.056831, 2.345564, 8.52813], [4.056417, 3.906396, 10.659491], [2.704125, 4.687142, 0.004883], [2.7052, 6.24825, 2.136419], [2.704763, 4.686774, 4.266143], [2.70409, 6.24727, 6.397283], [2.704763, 4.686774, 8.528423], [2.7052, 6.24825, 10.658148], [1.35389, 7.028948, 0.004883], [1.353441, 8.589566, 2.136419], [1.352726, 7.028276, 4.267102], [1.352037, 8.589095, 6.397283], [1.352726, 7.028276, 8.527464], [1.353441, 8.589566, 10.658148], [8.109778, 0.007495, 0.004883], [8.112457, 1.56464, 2.136674], [8.111279, 0.004828, 4.269469], [8.111896, 1.564964, 6.397283], [8.111279, 0.004828, 8.525098], [8.112457, 1.56464, 10.657892], [6.761318, 2.344721, 0.004883], [6.760271, 3.906396, 2.135075], [6.759858, 2.345564, 4.266436], [6.760113, 3.906305, 6.397283], [6.759858, 2.345564, 8.52813], [6.760271, 3.906396, 10.659491], [5.408344, 4.68814, 0.004883], [5.408344, 6.248301, 2.136674], [5.408344, 4.686454, 4.266436], [5.408344, 6.247653, 6.397283], [5.408344, 4.686454, 8.52813], [5.408344, 6.248301, 10.657892], [4.058478, 7.024553, 0.004883], [4.055331, 8.588626, 2.134606], [4.056919, 7.027187, 4.269469], [4.057679, 8.589982, 6.397283], [4.056919, 7.027187, 8.525098], [4.055331, 8.588626, 10.659961]]}}, {"cell": "clean Σ7(21-30) tilt boundary", "k_mesh": [4, 5, 2], "energy_eV": -518367.3519199305, "stress_GPa": [[-1.9468, 0.0, -0.1943], [0.0, -1.3993, 0.0], [-0.1943, 0.0, 0.2941]], "total_site_moment_bohr_magnetons": 0.0, "start_made_by": "relaxation in the learned potential PET-OMat", "start_angstrom": {"symbols": ["Ru", "Ru", "Ru", "Ru", "Ru", "Ru", "Ru", "Ru", "Ru", "Ru", "Ru", "Ru", "Ru", "Ru", "Ru", "Ru", "Ru", "Ru", "Ru", "Ru", "Ru", "Ru", "Ru", "Ru", "Ru", "Ru", "Ru", "Ru", "Ru", "Ru", "Ru", "Ru", "Ru", "Ru", "Ru", "Ru", "Ru", "Ru", "Ru", "Ru", "Ru", "Ru", "Ru", "Ru", "Ru", "Ru", "Ru", "Ru", "Ru", "Ru", "Ru", "Ru", "Ru", "Ru", "Ru", "Ru", "Ru", "Ru", "Ru", "Ru", "Ru", "Ru", "Ru", "Ru", "Ru", "Ru", "Ru", "Ru", "Ru", "Ru", "Ru", "Ru", "Ru", "Ru", "Ru", "Ru", "Ru", "Ru", "Ru", "Ru", "Ru", "Ru", "Ru", "Ru", "Ru", "Ru", "Ru", "Ru"], "cell": [[8.5232, 0.0, 0.0], [0.0, 7.153318, 0.0], [1.70464, 0.0, 19.963102]], "positions": [[2.776011, 2.467743, 15.39918], [4.81435, 0.773659, 15.719902], [2.808859, 4.809463, 16.422258], [4.910156, 3.308868, 16.615351], [2.728512, 0.270566, 17.133561], [4.891483, 5.930057, 17.470215], [2.756211, 2.788362, 18.078582], [4.881137, 1.284975, 18.338855], [2.767071, 5.379304, 18.95498], [4.892705, 3.832356, 19.229319], [2.755168, 0.773532, 19.828741], [3.191268, 6.391709, 0.158224], [1.053731, 3.332886, 0.757645], [3.179365, 1.785938, 1.031984], [1.065299, 5.880266, 1.648109], [3.190225, 4.376879, 1.908382], [1.054953, 1.235184, 2.516749], [3.217925, 6.894676, 2.853404], [1.03628, 3.856374, 3.371614], [3.137577, 2.355778, 3.564706], [1.132086, 6.391582, 4.267062], [3.170425, 4.697498, 4.587784], [1.891945, 6.044402, 14.569336], [4.115206, 4.350318, 14.248614], [1.859097, 1.232805, 13.546257], [4.0194, 6.885527, 13.353165], [1.939445, 3.847225, 12.834955], [4.038073, 2.353398, 12.4983], [1.911745, 6.365021, 11.889934], [4.048419, 4.861634, 11.62966], [1.900885, 1.802645, 11.013536], [4.036851, 0.255697, 10.739197], [1.912788, 4.350191, 10.139775], [4.033648, 2.81505, 9.847189], [1.909585, 6.909545, 9.247768], [4.045551, 5.362597, 8.973429], [1.898017, 2.303607, 8.357304], [4.034691, 0.800221, 8.097031], [1.908363, 4.811843, 7.488664], [4.006992, 3.318017, 7.15201], [1.927036, 0.279715, 6.6338], [4.087339, 5.932437, 6.440707], [1.83123, 2.814923, 5.738351], [4.054491, 1.120839, 5.417629], [7.037611, 2.467743, 15.39918], [9.07595, 0.773659, 15.719902], [7.070459, 4.809463, 16.422258], [9.171756, 3.308868, 16.615351], [6.990112, 0.270566, 17.133561], [9.153083, 5.930057, 17.470215], [7.017811, 2.788362, 18.078582], [9.142737, 1.284975, 18.338855], [7.028671, 5.379304, 18.95498], [9.154305, 3.832356, 19.229319], [7.016768, 0.773532, 19.828741], [7.452868, 6.391709, 0.158224], [5.315331, 3.332886, 0.757645], [7.440965, 1.785938, 1.031984], [5.326899, 5.880266, 1.648109], [7.451825, 4.376879, 1.908382], [5.316553, 1.235184, 2.516749], [7.479525, 6.894676, 2.853404], [5.29788, 3.856374, 3.371614], [7.399177, 2.355778, 3.564706], [5.393686, 6.391582, 4.267062], [7.432025, 4.697498, 4.587784], [6.153545, 6.044402, 14.569336], [8.376806, 4.350318, 14.248614], [6.120697, 1.232805, 13.546257], [8.281, 6.885527, 13.353165], [6.201045, 3.847225, 12.834955], [8.299673, 2.353398, 12.4983], [6.173345, 6.365021, 11.889934], [8.310019, 4.861634, 11.62966], [6.162485, 1.802645, 11.013536], [8.298451, 0.255697, 10.739197], [6.174388, 4.350191, 10.139775], [8.295248, 2.81505, 9.847189], [6.171185, 6.909545, 9.247768], [8.307151, 5.362597, 8.973429], [6.159617, 2.303607, 8.357304], [8.296291, 0.800221, 8.097031], [6.169963, 4.811843, 7.488664], [8.268592, 3.318017, 7.15201], [6.188636, 0.279715, 6.6338], [8.348939, 5.932437, 6.440707], [6.09283, 2.814923, 5.738351], [8.316091, 1.120839, 5.417629]]}, "relaxed_by_dft_angstrom": {"symbols": ["Ru", "Ru", "Ru", "Ru", "Ru", "Ru", "Ru", "Ru", "Ru", "Ru", "Ru", "Ru", "Ru", "Ru", "Ru", "Ru", "Ru", "Ru", "Ru", "Ru", "Ru", "Ru", "Ru", "Ru", "Ru", "Ru", "Ru", "Ru", "Ru", "Ru", "Ru", "Ru", "Ru", "Ru", "Ru", "Ru", "Ru", "Ru", "Ru", "Ru", "Ru", "Ru", "Ru", "Ru", "Ru", "Ru", "Ru", "Ru", "Ru", "Ru", "Ru", "Ru", "Ru", "Ru", "Ru", "Ru", "Ru", "Ru", "Ru", "Ru", "Ru", "Ru", "Ru", "Ru", "Ru", "Ru", "Ru", "Ru", "Ru", "Ru", "Ru", "Ru", "Ru", "Ru", "Ru", "Ru", "Ru", "Ru", "Ru", "Ru", "Ru", "Ru", "Ru", "Ru", "Ru", "Ru", "Ru", "Ru"], "cell": [[8.5232, 0.0, 0.0], [0.0, 7.153318, 0.0], [1.70464, 0.0, 19.963102]], "positions": [[2.792939, 2.470579, 15.385663], [4.820038, 0.774963, 15.722525], [2.79721, 4.809615, 16.422747], [4.915034, 3.316141, 16.624051], [2.727698, 0.266132, 17.116726], [4.895806, 5.927528, 17.459346], [2.752251, 2.7919, 18.072593], [4.882865, 1.288611, 18.333454], [2.772863, 5.387952, 18.953972], [4.893718, 3.840813, 19.221853], [2.755332, 0.76991, 19.826138], [3.191104, 6.395331, 0.160826], [1.052719, 3.324428, 0.765111], [3.173573, 1.777289, 1.032992], [1.063571, 5.87663, 1.65351], [3.194185, 4.373341, 1.914371], [1.05063, 1.237713, 2.527618], [3.218738, 6.89911, 2.870238], [1.031402, 3.849101, 3.362913], [3.149226, 2.355627, 3.564217], [1.126398, 6.390279, 4.264439], [3.153497, 4.694662, 4.601301], [1.875017, 6.047238, 14.582852], [4.109518, 4.351622, 14.24599], [1.870746, 1.232956, 13.545768], [4.014522, 6.8928, 13.344464], [1.940258, 3.842791, 12.851789], [4.03375, 2.350869, 12.509169], [1.915705, 6.368559, 11.895922], [4.046691, 4.86527, 11.635061], [1.895093, 1.811293, 11.014543], [4.035839, 0.264154, 10.746662], [1.912624, 4.346569, 10.142377], [4.033812, 2.818672, 9.844587], [1.910598, 6.901087, 9.240302], [4.051343, 5.353948, 8.972421], [1.899745, 2.299971, 8.351903], [4.030731, 0.796682, 8.091042], [1.912686, 4.814372, 7.477795], [4.006178, 3.322451, 7.135175], [1.931914, 0.272442, 6.6425], [4.07569, 5.932286, 6.441196], [1.836918, 2.81362, 5.740974], [4.071419, 1.118003, 5.404112], [7.054539, 2.470579, 15.385663], [9.081638, 0.774963, 15.722525], [7.05881, 4.809615, 16.422747], [9.176634, 3.316141, 16.624051], [6.989298, 0.266132, 17.116726], [9.157406, 5.927528, 17.459346], [7.013851, 2.7919, 18.072593], [9.144465, 1.288611, 18.333454], [7.034463, 5.387952, 18.953972], [9.155318, 3.840813, 19.221853], [7.016932, 0.76991, 19.826138], [7.452704, 6.395331, 0.160826], [5.314319, 3.324428, 0.765111], [7.435173, 1.777289, 1.032992], [5.325171, 5.87663, 1.65351], [7.455785, 4.373341, 1.914371], [5.31223, 1.237713, 2.527618], [7.480338, 6.89911, 2.870238], [5.293002, 3.849101, 3.362913], [7.410826, 2.355627, 3.564217], [5.387998, 6.390279, 4.264439], [7.415097, 4.694662, 4.601301], [6.136617, 6.047238, 14.582852], [8.371118, 4.351622, 14.24599], [6.132346, 1.232956, 13.545768], [8.276122, 6.8928, 13.344464], [6.201858, 3.842791, 12.851789], [8.29535, 2.350869, 12.509169], [6.177305, 6.368559, 11.895922], [8.308291, 4.86527, 11.635061], [6.156693, 1.811293, 11.014543], [8.297439, 0.264154, 10.746662], [6.174224, 4.346569, 10.142377], [8.295412, 2.818672, 9.844587], [6.172198, 6.901087, 9.240302], [8.312943, 5.353948, 8.972421], [6.161345, 2.299971, 8.351903], [8.292331, 0.796682, 8.091042], [6.174286, 4.814372, 7.477795], [8.267778, 3.322451, 7.135175], [6.193514, 0.272442, 6.6425], [8.33729, 5.932286, 6.441196], [6.098518, 2.81362, 5.740974], [8.333019, 1.118003, 5.404112]]}}, {"cell": "Σ7(21-30) tilt boundary with one Tc", "site": "in place of one Ru, 0.0 Å from site 5, 12 neighbours at 2.59–3.11 Å and the next at 3.64", "energy_from_the_grain_eV": 0.009, "k_mesh": [4, 5, 2], "energy_eV": -517886.4984773385, "stress_GPa": [[-2.0782, -0.0022, -0.1266], [-0.0022, -1.5556, -0.0049], [-0.1266, -0.0049, 0.131]], "total_site_moment_bohr_magnetons": 0.0, "start_made_by": "relaxation in the learned potential PET-OMat", "start_angstrom": {"symbols": ["Ru", "Ru", "Ru", "Ru", "Ru", "Ru", "Ru", "Ru", "Ru", "Ru", "Ru", "Ru", "Ru", "Ru", "Ru", "Ru", "Ru", "Ru", "Ru", "Ru", "Ru", "Ru", "Ru", "Ru", "Ru", "Ru", "Ru", "Ru", "Ru", "Ru", "Ru", "Ru", "Ru", "Ru", "Ru", "Ru", "Ru", "Ru", "Ru", "Ru", "Ru", "Ru", "Ru", "Ru", "Ru", "Ru", "Ru", "Ru", "Ru", "Ru", "Ru", "Ru", "Ru", "Ru", "Ru", "Ru", "Ru", "Ru", "Ru", "Ru", "Tc", "Ru", "Ru", "Ru", "Ru", "Ru", "Ru", "Ru", "Ru", "Ru", "Ru", "Ru", "Ru", "Ru", "Ru", "Ru", "Ru", "Ru", "Ru", "Ru", "Ru", "Ru", "Ru", "Ru", "Ru", "Ru", "Ru", "Ru"], "cell": [[8.5232, 0.0, 0.0], [0.0, 7.153318, 0.0], [1.70464, 0.0, 19.963102]], "positions": [[2.793292, 2.473315, 15.390932], [4.818956, 0.779728, 15.727177], [2.798902, 4.811874, 16.427774], [4.916463, 3.319303, 16.630006], [2.728426, 0.269877, 17.121923], [4.897674, 5.931107, 17.463013], [2.753498, 2.795028, 18.077795], [4.885563, 1.292151, 18.339461], [2.774237, 5.391557, 18.958744], [4.895411, 3.84517, 19.226403], [2.756708, 0.771865, 19.829782], [3.193508, 6.400813, 0.166605], [1.054605, 3.329433, 0.770754], [3.178553, 1.778754, 1.03818], [1.065454, 5.881007, 1.654463], [3.198081, 4.376083, 1.917868], [1.052726, 1.239448, 2.53032], [3.221207, 6.903625, 2.877129], [1.033521, 3.861422, 3.363869], [3.143109, 2.3619, 3.570253], [1.129962, 6.394323, 4.273396], [3.155492, 4.699605, 4.607118], [1.873478, 6.049499, 14.589434], [4.108943, 4.354061, 14.25138], [1.870093, 1.234788, 13.550669], [4.013214, 6.894264, 13.350827], [1.938851, 3.843422, 12.858324], [4.032595, 2.352335, 12.515342], [1.914279, 6.369837, 11.902073], [4.045433, 4.865739, 11.641025], [1.893517, 1.812588, 11.019728], [4.03438, 0.264961, 10.7527], [1.910822, 4.347956, 10.148616], [4.032165, 2.820286, 9.851085], [1.908475, 6.902146, 9.246417], [4.049991, 5.354446, 8.978433], [1.898636, 2.301206, 8.357631], [4.02913, 0.799249, 8.097773], [1.911318, 4.8155, 7.48577], [4.005257, 3.322991, 7.141091], [1.928683, 0.274639, 6.649358], [4.069186, 5.935844, 6.449842], [1.83547, 2.816586, 5.747146], [4.069881, 1.120589, 5.409069], [7.054837, 2.47323, 15.389479], [9.082162, 0.779687, 15.727259], [7.060626, 4.81124, 16.427842], [9.177687, 3.31929, 16.630195], [6.990165, 0.268195, 17.117483], [9.159102, 5.931094, 17.463269], [7.015345, 2.794593, 18.076512], [9.144842, 1.292451, 18.340531], [7.03568, 5.393498, 18.958347], [9.156701, 3.844957, 19.226486], [7.018043, 0.77303, 19.8381], [7.453494, 6.400981, 0.16677], [5.315914, 3.329209, 0.767737], [7.433599, 1.77838, 1.039492], [5.32822, 5.885782, 1.654645], [7.453981, 4.377455, 1.917144], [5.3162, 1.24793, 2.557924], [7.482359, 6.901901, 2.879364], [5.293822, 3.851327, 3.363653], [7.421455, 2.36272, 3.571385], [5.386107, 6.389906, 4.276237], [7.416366, 4.700771, 4.606907], [6.13524, 6.050906, 14.590271], [8.370064, 4.354134, 14.251317], [6.13109, 1.235224, 13.550084], [8.274683, 6.894519, 13.350787], [6.200431, 3.843683, 12.857806], [8.294286, 2.352306, 12.515582], [6.175688, 6.369914, 11.901982], [8.306937, 4.865806, 11.641208], [6.155121, 1.812485, 11.019343], [8.295638, 0.265004, 10.752902], [6.172566, 4.347589, 10.147851], [8.293538, 2.819874, 9.851011], [6.170104, 6.901729, 9.245495], [8.310967, 5.354561, 8.978381], [6.159892, 2.301241, 8.356318], [8.2904, 0.798129, 8.097684], [6.17258, 4.814964, 7.48142], [8.26558, 3.322333, 7.142033], [6.191162, 0.271283, 6.647731], [8.336435, 5.932122, 6.448369], [6.098871, 2.810714, 5.741413], [8.331776, 1.116881, 5.413192]]}, "relaxed_by_dft_angstrom": {"symbols": ["Ru", "Ru", "Ru", "Ru", "Ru", "Ru", "Ru", "Ru", "Ru", "Ru", "Ru", "Ru", "Ru", "Ru", "Ru", "Ru", "Ru", "Ru", "Ru", "Ru", "Ru", "Ru", "Ru", "Ru", "Ru", "Ru", "Ru", "Ru", "Ru", "Ru", "Ru", "Ru", "Ru", "Ru", "Ru", "Ru", "Ru", "Ru", "Ru", "Ru", "Ru", "Ru", "Ru", "Ru", "Ru", "Ru", "Ru", "Ru", "Ru", "Ru", "Ru", "Ru", "Ru", "Ru", "Ru", "Ru", "Ru", "Ru", "Ru", "Ru", "Tc", "Ru", "Ru", "Ru", "Ru", "Ru", "Ru", "Ru", "Ru", "Ru", "Ru", "Ru", "Ru", "Ru", "Ru", "Ru", "Ru", "Ru", "Ru", "Ru", "Ru", "Ru", "Ru", "Ru", "Ru", "Ru", "Ru", "Ru"], "cell": [[8.5232, 0.0, 0.0], [0.0, 7.153318, 0.0], [1.70464, 0.0, 19.963102]], "positions": [[2.790868, 2.472359, 15.39304], [4.81907, 0.776636, 15.727574], [2.798859, 4.811784, 16.429256], [4.91458, 3.316226, 16.629357], [2.72857, 0.267177, 17.122452], [4.896566, 5.929187, 17.463222], [2.75322, 2.793732, 18.079942], [4.88487, 1.290604, 18.339192], [2.775475, 5.390121, 18.957896], [4.894252, 3.84263, 19.225866], [2.755246, 0.770246, 19.831029], [3.195204, 6.39835, 0.166146], [1.055772, 3.32749, 0.772243], [3.182477, 1.775725, 1.038624], [1.063861, 5.879619, 1.652246], [3.196396, 4.373599, 1.918871], [1.052293, 1.240563, 2.525782], [3.217324, 6.902176, 2.872826], [1.035491, 3.861415, 3.361983], [3.140324, 2.360828, 3.571007], [1.127479, 6.397824, 4.273548], [3.155942, 4.703524, 4.602746], [1.878857, 6.04901, 14.585419], [4.109429, 4.353508, 14.251561], [1.870143, 1.235945, 13.55103], [4.016522, 6.894901, 13.350515], [1.939286, 3.846422, 12.85766], [4.033399, 2.354707, 12.514059], [1.915315, 6.371576, 11.901332], [4.045508, 4.869223, 11.641291], [1.892548, 1.814601, 11.020837], [4.035271, 0.267177, 10.752286], [1.911962, 4.350273, 10.149573], [4.031951, 2.820987, 9.849982], [1.908522, 6.903449, 9.24728], [4.052031, 5.356634, 8.979141], [1.898101, 2.301677, 8.357237], [4.028921, 0.800617, 8.098758], [1.910612, 4.815817, 7.48998], [4.005102, 3.324509, 7.142165], [1.927199, 0.277164, 6.649331], [4.06997, 5.936903, 6.449517], [1.835415, 2.819602, 5.748778], [4.071471, 1.123331, 5.41003], [7.05208, 2.471898, 15.391232], [9.082351, 0.777114, 15.727551], [7.05956, 4.810407, 16.428074], [9.175805, 3.316443, 16.628665], [6.989572, 0.266405, 17.11507], [9.156846, 5.929355, 17.463046], [7.01529, 2.792177, 18.078485], [9.145196, 1.290854, 18.33958], [7.037273, 5.39082, 18.957584], [9.156245, 3.842645, 19.22625], [7.018237, 0.768453, 19.833053], [7.453101, 6.399009, 0.165539], [5.317014, 3.329215, 0.768893], [7.428531, 1.77652, 1.040223], [5.326689, 5.880701, 1.652931], [7.453892, 4.374555, 1.916957], [5.315956, 1.24395, 2.560722], [7.480006, 6.900669, 2.87558], [5.293967, 3.849341, 3.365931], [7.421505, 2.361766, 3.574182], [5.386394, 6.387474, 4.277504], [7.419509, 4.701551, 4.603476], [6.140846, 6.050555, 14.585205], [8.369931, 4.354343, 14.251356], [6.130132, 1.236325, 13.550106], [8.278195, 6.896064, 13.350238], [6.200816, 3.846987, 12.855894], [8.295229, 2.354588, 12.515013], [6.176764, 6.371455, 11.901341], [8.307146, 4.869448, 11.641683], [6.154445, 1.81425, 11.019908], [8.297054, 0.266846, 10.752855], [6.173182, 4.349439, 10.148825], [8.293644, 2.820575, 9.85033], [6.170004, 6.904141, 9.246804], [8.311831, 5.356321, 8.979778], [6.160199, 2.302454, 8.357803], [8.290346, 0.79862, 8.099492], [6.171969, 4.816375, 7.481155], [8.265984, 3.324526, 7.143699], [6.190902, 0.273721, 6.650386], [8.340069, 5.931373, 6.449363], [6.096848, 2.815845, 5.744466], [8.32667, 1.117928, 5.416801]]}}, {"cell": "Σ7(21-30) tilt boundary with one Tc", "site": "in place of one Ru, 0.0 Å from site 8, with like sites only 2.66 Å apart, 12 neighbours at 2.63–2.73 Å and the next at 3.63", "energy_from_the_grain_eV": 0.022, "k_mesh": [4, 5, 2], "energy_eV": -517886.4850005797, "stress_GPa": [[-2.111, -0.0149, -0.1928], [-0.0149, -1.5758, -0.0379], [-0.1928, -0.0379, 0.1677]], "total_site_moment_bohr_magnetons": 0.0, "start_made_by": "relaxation in the learned potential PET-OMat", "start_angstrom": {"symbols": ["Ru", "Ru", "Ru", "Ru", "Ru", "Ru", "Ru", "Ru", "Ru", "Ru", "Ru", "Ru", "Ru", "Ru", "Ru", "Ru", "Ru", "Ru", "Ru", "Ru", "Ru", "Ru", "Ru", "Ru", "Ru", "Ru", "Ru", "Ru", "Ru", "Ru", "Ru", "Ru", "Ru", "Ru", "Tc", "Ru", "Ru", "Ru", "Ru", "Ru", "Ru", "Ru", "Ru", "Ru", "Ru", "Ru", "Ru", "Ru", "Ru", "Ru", "Ru", "Ru", "Ru", "Ru", "Ru", "Ru", "Ru", "Ru", "Ru", "Ru", "Ru", "Ru", "Ru", "Ru", "Ru", "Ru", "Ru", "Ru", "Ru", "Ru", "Ru", "Ru", "Ru", "Ru", "Ru", "Ru", "Ru", "Ru", "Ru", "Ru", "Ru", "Ru", "Ru", "Ru", "Ru", "Ru", "Ru", "Ru"], "cell": [[8.5232, 0.0, 0.0], [0.0, 7.153318, 0.0], [1.70464, 0.0, 19.963102]], "positions": [[2.793064, 2.473202, 15.391503], [4.819129, 0.778331, 15.728364], [2.796009, 4.811603, 16.428379], [4.914368, 3.318703, 16.631161], [2.726878, 0.268392, 17.123045], [4.895245, 5.929192, 17.465327], [2.751063, 2.793388, 18.077921], [4.881717, 1.290662, 18.339674], [2.771224, 5.388997, 18.959496], [4.892363, 3.842207, 19.228016], [2.753691, 0.770782, 19.831758], [3.18956, 6.396125, 0.167403], [1.051091, 3.325173, 0.770253], [3.171798, 1.777768, 1.03866], [1.062031, 5.87703, 1.658407], [3.192386, 4.373278, 1.920657], [1.049353, 1.237314, 2.533125], [3.216919, 6.899593, 2.876847], [1.029609, 3.849313, 3.36774], [3.145339, 2.355448, 3.570011], [1.123507, 6.388898, 4.268349], [3.151642, 4.696003, 4.609874], [1.877472, 6.048619, 14.587733], [4.11173, 4.354432, 14.25357], [1.871184, 1.235634, 13.552351], [4.015088, 6.895527, 13.350879], [1.940874, 3.848551, 12.863676], [4.033338, 2.354392, 12.515716], [1.915625, 6.37065, 11.900602], [4.046273, 4.868797, 11.640801], [1.89592, 1.812762, 11.016384], [4.038915, 0.268066, 10.754184], [1.913571, 4.349092, 10.152009], [4.03441, 2.822394, 9.851633], [1.911011, 6.908081, 9.245061], [4.051016, 5.358702, 8.976696], [1.90268, 2.307882, 8.361998], [4.031645, 0.803634, 8.096408], [1.914915, 4.82495, 7.477343], [4.005922, 3.328781, 7.140103], [1.935578, 0.273914, 6.643507], [4.077956, 5.939471, 6.446945], [1.837452, 2.81563, 5.746354], [4.077, 1.123114, 5.408577], [7.053084, 2.472458, 15.391707], [9.080864, 0.777759, 15.728193], [7.057908, 4.810738, 16.428651], [9.175962, 3.317975, 16.6303], [6.988357, 0.26808, 17.122478], [9.156587, 5.929093, 17.465432], [7.012792, 2.793216, 18.078113], [9.143151, 1.290571, 18.33955], [7.032949, 5.388758, 18.959759], [9.153878, 3.842186, 19.227721], [7.015155, 0.770698, 19.831905], [7.450855, 6.396138, 0.167199], [5.312334, 3.325249, 0.770644], [7.433304, 1.777708, 1.038476], [5.323316, 5.876997, 1.659425], [7.454119, 4.373308, 1.919991], [5.310925, 1.237654, 2.533679], [7.478287, 6.899906, 2.875208], [5.291263, 3.849417, 3.368446], [7.407811, 2.356076, 3.569389], [5.387156, 6.390309, 4.26979], [7.41346, 4.695876, 4.608174], [6.136839, 6.051765, 14.589777], [8.369112, 4.354347, 14.253256], [6.133064, 1.23657, 13.550271], [8.276376, 6.894595, 13.351664], [6.202481, 3.845284, 12.857594], [8.297568, 2.354412, 12.515288], [6.178131, 6.368915, 11.903108], [8.310323, 4.868322, 11.640756], [6.157666, 1.818728, 11.019493], [8.296713, 0.268072, 10.75401], [6.175283, 4.349926, 10.149911], [8.297262, 2.821787, 9.851438], [6.173171, 6.906377, 9.245556], [8.316176, 5.358164, 8.976987], [6.163444, 2.307737, 8.358638], [8.296561, 0.80277, 8.097118], [6.17748, 4.819929, 7.479765], [8.271585, 3.327523, 7.140622], [6.196986, 0.27744, 6.646252], [8.335554, 5.938703, 6.445827], [6.099581, 2.81589, 5.747798], [8.336476, 1.12145, 5.407784]]}, "relaxed_by_dft_angstrom": {"symbols": ["Ru", "Ru", "Ru", "Ru", "Ru", "Ru", "Ru", "Ru", "Ru", "Ru", "Ru", "Ru", "Ru", "Ru", "Ru", "Ru", "Ru", "Ru", "Ru", "Ru", "Ru", "Ru", "Ru", "Ru", "Ru", "Ru", "Ru", "Ru", "Ru", "Ru", "Ru", "Ru", "Ru", "Ru", "Tc", "Ru", "Ru", "Ru", "Ru", "Ru", "Ru", "Ru", "Ru", "Ru", "Ru", "Ru", "Ru", "Ru", "Ru", "Ru", "Ru", "Ru", "Ru", "Ru", "Ru", "Ru", "Ru", "Ru", "Ru", "Ru", "Ru", "Ru", "Ru", "Ru", "Ru", "Ru", "Ru", "Ru", "Ru", "Ru", "Ru", "Ru", "Ru", "Ru", "Ru", "Ru", "Ru", "Ru", "Ru", "Ru", "Ru", "Ru", "Ru", "Ru", "Ru", "Ru", "Ru", "Ru"], "cell": [[8.5232, 0.0, 0.0], [0.0, 7.153318, 0.0], [1.70464, 0.0, 19.963102]], "positions": [[2.788974, 2.473326, 15.39543], [4.819875, 0.775769, 15.729212], [2.795373, 4.812224, 16.429919], [4.911534, 3.317314, 16.631023], [2.72648, 0.269184, 17.123482], [4.893412, 5.929953, 17.466719], [2.750067, 2.793719, 18.080191], [4.880848, 1.291077, 18.340095], [2.772062, 5.389459, 18.960291], [4.89075, 3.842208, 19.228883], [2.752465, 0.771279, 19.831769], [3.189484, 6.395657, 0.167517], [1.050662, 3.325178, 0.771139], [3.169901, 1.777341, 1.038833], [1.061002, 5.875859, 1.658784], [3.192267, 4.373426, 1.920763], [1.048352, 1.237093, 2.533386], [3.215407, 6.89865, 2.874907], [1.030769, 3.850047, 3.369098], [3.144031, 2.354894, 3.568714], [1.122521, 6.388658, 4.268936], [3.154952, 4.694693, 4.60751], [1.881296, 6.051123, 14.587424], [4.112619, 4.353006, 14.253297], [1.87132, 1.237607, 13.553747], [4.017993, 6.895422, 13.352444], [1.941933, 3.851511, 12.861766], [4.034343, 2.354515, 12.51246], [1.917342, 6.37115, 11.900572], [4.046571, 4.871696, 11.641301], [1.89509, 1.81199, 11.016526], [4.038529, 0.267471, 10.754007], [1.915711, 4.3502, 10.153803], [4.034029, 2.820748, 9.850886], [1.910388, 6.906212, 9.243109], [4.050592, 5.358658, 8.975715], [1.904058, 2.308025, 8.361997], [4.031747, 0.800692, 8.097345], [1.916816, 4.82461, 7.474984], [4.006376, 3.328836, 7.139032], [1.935003, 0.277937, 6.640131], [4.077727, 5.940099, 6.44684], [1.834359, 2.816009, 5.745338], [4.076595, 1.124472, 5.407188], [7.049117, 2.472804, 15.393903], [9.078701, 0.77527, 15.730039], [7.057508, 4.812139, 16.429606], [9.173044, 3.316894, 16.630376], [6.987905, 0.269112, 17.124987], [9.154777, 5.929724, 17.467057], [7.011602, 2.793435, 18.080196], [9.142846, 1.291294, 18.340196], [7.03344, 5.389355, 18.960369], [9.152351, 3.842169, 19.22853], [7.014203, 0.771286, 19.83177], [7.450924, 6.395508, 0.167331], [5.312287, 3.325036, 0.771435], [7.431471, 1.777402, 1.038796], [5.322401, 5.875493, 1.659896], [7.453774, 4.373451, 1.920309], [5.310045, 1.237134, 2.533392], [7.477297, 6.89933, 2.873423], [5.292623, 3.849412, 3.370656], [7.406423, 2.355973, 3.569042], [5.38653, 6.390421, 4.268995], [7.416043, 4.695172, 4.606202], [6.142369, 6.051178, 14.586534], [8.372034, 4.352827, 14.252367], [6.132984, 1.237108, 13.549077], [8.279071, 6.895479, 13.352098], [6.203325, 3.847277, 12.857407], [8.298535, 2.354563, 12.513123], [6.179415, 6.367288, 11.900941], [8.310958, 4.871668, 11.640355], [6.157094, 1.818034, 11.016867], [8.301433, 0.268726, 10.752971], [6.17661, 4.351918, 10.15202], [8.298121, 2.820796, 9.849871], [6.172459, 6.906286, 9.24646], [8.320275, 5.359402, 8.975804], [6.164467, 2.308457, 8.361098], [8.296482, 0.801134, 8.096943], [6.17749, 4.819975, 7.476044], [8.272244, 3.327273, 7.140806], [6.195766, 0.273944, 6.646687], [8.339025, 5.938098, 6.446996], [6.100223, 2.813945, 5.748533], [8.331595, 1.121165, 5.409623]]}}, {"cell": "Σ7(21-30) tilt boundary with one Tc", "site": "in place of one Ru, 0.0 Å from site 3, 11 neighbours at 2.39–3.11 Å and the next at 3.59", "energy_from_the_grain_eV": 0.023, "k_mesh": [4, 5, 2], "energy_eV": -517886.4834848115, "stress_GPa": [[-2.0972, -0.0119, -0.2554], [-0.0119, -1.476, 0.0495], [-0.2554, 0.0495, 0.0599]], "total_site_moment_bohr_magnetons": 0.0, "start_made_by": "relaxation in the learned potential PET-OMat", "start_angstrom": {"symbols": ["Ru", "Ru", "Ru", "Ru", "Ru", "Ru", "Ru", "Ru", "Ru", "Ru", "Ru", "Ru", "Ru", "Ru", "Ru", "Ru", "Ru", "Ru", "Ru", "Ru", "Ru", "Ru", "Ru", "Ru", "Ru", "Ru", "Ru", "Ru", "Ru", "Ru", "Ru", "Ru", "Ru", "Ru", "Ru", "Ru", "Ru", "Ru", "Ru", "Ru", "Ru", "Ru", "Ru", "Ru", "Ru", "Ru", "Ru", "Ru", "Ru", "Ru", "Ru", "Ru", "Ru", "Ru", "Ru", "Ru", "Ru", "Ru", "Ru", "Ru", "Ru", "Ru", "Ru", "Ru", "Ru", "Tc", "Ru", "Ru", "Ru", "Ru", "Ru", "Ru", "Ru", "Ru", "Ru", "Ru", "Ru", "Ru", "Ru", "Ru", "Ru", "Ru", "Ru", "Ru", "Ru", "Ru", "Ru", "Ru"], "cell": [[8.5232, 0.0, 0.0], [0.0, 7.153318, 0.0], [1.70464, 0.0, 19.963102]], "positions": [[2.791648, 2.474641, 15.390905], [4.818863, 0.77945, 15.726838], [2.797228, 4.812687, 16.427459], [4.914057, 3.319793, 16.629141], [2.726625, 0.269971, 17.121246], [4.895094, 5.931166, 17.463644], [2.751423, 2.795118, 18.0762], [4.881234, 1.292378, 18.338392], [2.770293, 5.391597, 18.957889], [4.891687, 3.844946, 19.225722], [2.75267, 0.774005, 19.829916], [3.189173, 6.398577, 0.166089], [1.049516, 3.329166, 0.768945], [3.170795, 1.78074, 1.037158], [1.060364, 5.878343, 1.658435], [3.19059, 4.375619, 1.916872], [1.046759, 1.241303, 2.530797], [3.214759, 6.900459, 2.867859], [1.022536, 3.854574, 3.369806], [3.143429, 2.356049, 3.570862], [1.126658, 6.397723, 4.267729], [3.151056, 4.697297, 4.600884], [1.875248, 6.050163, 14.588974], [4.110324, 4.353865, 14.251827], [1.872475, 1.2345, 13.55097], [4.015266, 6.894357, 13.350465], [1.94151, 3.84355, 12.859318], [4.035376, 2.352232, 12.516238], [1.917521, 6.369892, 11.901817], [4.048352, 4.865792, 11.64141], [1.898011, 1.812481, 11.020861], [4.038152, 0.264716, 10.752494], [1.915732, 4.347969, 10.149708], [4.036679, 2.820268, 9.851497], [1.912036, 6.90272, 9.246073], [4.055032, 5.355864, 8.977566], [1.904712, 2.30218, 8.358638], [4.034568, 0.798527, 8.097397], [1.918349, 4.816585, 7.488939], [4.010657, 3.324186, 7.139969], [1.936741, 0.279167, 6.648246], [4.072318, 5.935803, 6.442762], [1.833929, 2.821398, 5.748797], [4.074442, 1.126266, 5.411154], [7.053993, 2.474271, 15.390804], [9.081116, 0.779948, 15.726758], [7.05813, 4.812535, 16.427704], [9.176098, 3.32055, 16.631391], [6.987862, 0.269941, 17.121149], [9.156558, 5.93184, 17.462745], [7.011573, 2.794755, 18.075342], [9.142734, 1.292715, 18.33611], [7.032826, 5.391029, 18.957814], [9.153166, 3.84373, 19.225496], [7.015039, 0.774056, 19.829887], [7.44999, 6.398784, 0.166902], [5.31184, 3.329306, 0.768195], [7.432375, 1.782852, 1.034378], [5.323752, 5.877246, 1.660571], [7.453872, 4.380808, 1.920599], [5.309684, 1.240462, 2.532185], [7.478778, 6.899098, 2.874906], [5.288479, 3.850453, 3.362485], [7.409838, 2.354287, 3.568176], [5.383049, 6.389693, 4.266294], [7.402624, 4.701768, 4.627044], [6.136501, 6.050274, 14.58895], [8.371467, 4.353967, 14.2524], [6.133902, 1.234768, 13.551204], [8.276909, 6.894168, 13.351272], [6.202834, 3.843653, 12.857984], [8.297309, 2.352389, 12.516514], [6.178598, 6.369761, 11.902379], [8.310652, 4.865744, 11.642418], [6.157996, 1.811588, 11.02154], [8.299394, 0.265289, 10.754532], [6.175721, 4.3468, 10.151144], [8.297414, 2.818899, 9.853591], [6.174491, 6.901701, 9.246172], [8.314011, 5.353002, 8.983504], [6.164049, 2.300835, 8.356764], [8.295158, 0.801877, 8.102425], [6.176852, 4.817921, 7.480758], [8.273705, 3.323886, 7.152121], [6.196042, 0.266546, 6.648795], [8.343605, 5.933342, 6.451502], [6.110925, 2.816839, 5.75179], [8.334106, 1.121898, 5.413029]]}, "relaxed_by_dft_angstrom": {"symbols": ["Ru", "Ru", "Ru", "Ru", "Ru", "Ru", "Ru", "Ru", "Ru", "Ru", "Ru", "Ru", "Ru", "Ru", "Ru", "Ru", "Ru", "Ru", "Ru", "Ru", "Ru", "Ru", "Ru", "Ru", "Ru", "Ru", "Ru", "Ru", "Ru", "Ru", "Ru", "Ru", "Ru", "Ru", "Ru", "Ru", "Ru", "Ru", "Ru", "Ru", "Ru", "Ru", "Ru", "Ru", "Ru", "Ru", "Ru", "Ru", "Ru", "Ru", "Ru", "Ru", "Ru", "Ru", "Ru", "Ru", "Ru", "Ru", "Ru", "Ru", "Ru", "Ru", "Ru", "Ru", "Ru", "Tc", "Ru", "Ru", "Ru", "Ru", "Ru", "Ru", "Ru", "Ru", "Ru", "Ru", "Ru", "Ru", "Ru", "Ru", "Ru", "Ru", "Ru", "Ru", "Ru", "Ru", "Ru", "Ru"], "cell": [[8.5232, 0.0, 0.0], [0.0, 7.153318, 0.0], [1.70464, 0.0, 19.963102]], "positions": [[2.787429, 2.474559, 15.393917], [4.818099, 0.777314, 15.727004], [2.796355, 4.813184, 16.429004], [4.910912, 3.31824, 16.628472], [2.7256, 0.270392, 17.12097], [4.892567, 5.93171, 17.46426], [2.749724, 2.794828, 18.078594], [4.880018, 1.292671, 18.337681], [2.770006, 5.392239, 18.958243], [4.88912, 3.84588, 19.22535], [2.751385, 0.774512, 19.828774], [3.187586, 6.398245, 0.165607], [1.04834, 3.328822, 0.770565], [3.16758, 1.781189, 1.038231], [1.056441, 5.87578, 1.659634], [3.190174, 4.376745, 1.917273], [1.043915, 1.243251, 2.528188], [3.211355, 6.901284, 2.862274], [1.024191, 3.854327, 3.372588], [3.144121, 2.357251, 3.571131], [1.125881, 6.402779, 4.26597], [3.153993, 4.698866, 4.598391], [1.880185, 6.049876, 14.586306], [4.111464, 4.352957, 14.252552], [1.873846, 1.234568, 13.551478], [4.018729, 6.893978, 13.349996], [1.942648, 3.845298, 12.859232], [4.037049, 2.353298, 12.515899], [1.919351, 6.370031, 11.900976], [4.049302, 4.867564, 11.642148], [1.897534, 1.812859, 11.021857], [4.040464, 0.265401, 10.752265], [1.918369, 4.347973, 10.150828], [4.037729, 2.819078, 9.850503], [1.913888, 6.902763, 9.246319], [4.058562, 5.354683, 8.979102], [1.907484, 2.297613, 8.360954], [4.0375, 0.794787, 8.097902], [1.919093, 4.815188, 7.493162], [4.012038, 3.32292, 7.142199], [1.937903, 0.279988, 6.647531], [4.078833, 5.932649, 6.441747], [1.83265, 2.826063, 5.750392], [4.067241, 1.125754, 5.412738], [7.049458, 2.47413, 15.393469], [9.080573, 0.778404, 15.726706], [7.05624, 4.812876, 16.428798], [9.172699, 3.318738, 16.630424], [6.986933, 0.270246, 17.120192], [9.154027, 5.932382, 17.461543], [7.009998, 2.794673, 18.077263], [9.141373, 1.292527, 18.335487], [7.033138, 5.39221, 18.957604], [9.151638, 3.843394, 19.224843], [7.012564, 0.774815, 19.829915], [7.449466, 6.398886, 0.166085], [5.311305, 3.329398, 0.767458], [7.429858, 1.783632, 1.033342], [5.321101, 5.877245, 1.658266], [7.450695, 4.380183, 1.918703], [5.308126, 1.243011, 2.530545], [7.475678, 6.899591, 2.864849], [5.289136, 3.85265, 3.363833], [7.408121, 2.351522, 3.56972], [5.382375, 6.393064, 4.264686], [7.394723, 4.711182, 4.622137], [6.141918, 6.050446, 14.585831], [8.372664, 4.353068, 14.252801], [6.13452, 1.234825, 13.551223], [8.280174, 6.893992, 13.350971], [6.204028, 3.845842, 12.857502], [8.298985, 2.353126, 12.517606], [6.180594, 6.369178, 11.901334], [8.312294, 4.867756, 11.64314], [6.15821, 1.811355, 11.021869], [8.302216, 0.265632, 10.754595], [6.177802, 4.34632, 10.152841], [8.297963, 2.816621, 9.852656], [6.176267, 6.901914, 9.24774], [8.317226, 5.352351, 8.984402], [6.164117, 2.298442, 8.358561], [8.295214, 0.798094, 8.101557], [6.178334, 4.81427, 7.481407], [8.276657, 3.322577, 7.162942], [6.197297, 0.265882, 6.645721], [8.352309, 5.927897, 6.448601], [6.111939, 2.81483, 5.751079], [8.3323, 1.124822, 5.41718]]}}, {"cell": "clean (11-22) twin boundary", "k_mesh": [5, 5, 2], "energy_eV": -471251.61963105586, "stress_GPa": [[1.8758, 0.0, -0.0], [0.0, 1.0378, 0.0626], [-0.0, 0.0626, -0.0302]], "total_site_moment_bohr_magnetons": 0.0, "start_made_by": "relaxation in the learned potential PET-OMat", "start_angstrom": {"symbols": ["Ru", "Ru", "Ru", "Ru", "Ru", "Ru", "Ru", "Ru", "Ru", "Ru", "Ru", "Ru", "Ru", "Ru", "Ru", "Ru", "Ru", "Ru", "Ru", "Ru", "Ru", "Ru", "Ru", "Ru", "Ru", "Ru", "Ru", "Ru", "Ru", "Ru", "Ru", "Ru", "Ru", "Ru", "Ru", "Ru", "Ru", "Ru", "Ru", "Ru", "Ru", "Ru", "Ru", "Ru", "Ru", "Ru", "Ru", "Ru", "Ru", "Ru", "Ru", "Ru", "Ru", "Ru", "Ru", "Ru", "Ru", "Ru", "Ru", "Ru", "Ru", "Ru", "Ru", "Ru", "Ru", "Ru", "Ru", "Ru", "Ru", "Ru", "Ru", "Ru", "Ru", "Ru", "Ru", "Ru", "Ru", "Ru", "Ru", "Ru"], "cell": [[4.682946, 5.046903, -0.0], [-4.682946, 5.046903, -0.0], [0.0, -1.429956, 23.09771]], "positions": [[1.936356, 5.600171, 18.012226], [-1.932537, 3.076719, 18.012226], [-0.398132, -0.16113, 19.093845], [0.40195, 2.362321, 19.093845], [1.94678, 4.169196, 20.263036], [-1.942961, 1.645745, 20.263036], [-0.384989, 3.447389, 21.38852], [0.388808, 0.923937, 21.38852], [-2.73082, 2.715819, 22.542495], [2.734638, 5.239271, 22.542495], [-0.389347, 8.474634, 0.574299], [0.393165, 5.951182, 0.574299], [1.956483, 2.696162, 1.728274], [-1.952665, 5.219613, 1.728274], [-0.394693, 7.021257, 2.853759], [-4.284434, 4.497806, 2.853759], [-2.739604, 6.30468, 4.02295], [2.743423, 3.781229, 4.02295], [-0.405117, 5.590282, 5.104569], [0.408935, 8.113734, 5.104569], [-0.401537, 6.307587, 16.762403], [0.405355, 3.784136, 16.762403], [1.936608, 5.595296, 15.511534], [2.750156, 3.071845, 15.511534], [-0.398147, 4.881123, 14.43096], [0.401965, 2.357672, 14.43096], [1.9464, 4.161735, 13.259635], [-1.942581, 1.638284, 13.259635], [-0.386938, 3.440941, 12.138965], [0.390757, 5.964393, 12.138965], [1.954535, 2.702609, 10.977829], [2.73223, 5.22606, 10.977829], [-0.395073, 1.981815, 9.85716], [0.398891, 4.505266, 9.85716], [1.943326, 6.30933, 8.685835], [2.743438, 3.785878, 8.685835], [-0.404865, 5.595157, 7.605261], [0.408683, 3.071705, 7.605261], [1.939936, 4.882866, 6.354392], [-1.936118, 7.406317, 6.354392], [-2.74659, 5.600171, 18.012226], [2.750408, 3.076719, 18.012226], [-0.398132, 4.885773, 19.093845], [0.40195, 7.409224, 19.093845], [-2.736166, 4.169196, 20.263036], [-1.942961, 6.692647, 20.263036], [4.297956, 3.447389, 21.38852], [0.388808, 5.97084, 21.38852], [1.952126, 2.715819, 22.542495], [-1.948308, 5.239271, 22.542495], [-0.389347, 3.427731, 0.574299], [0.393165, 0.904279, 0.574299], [1.956483, 7.743064, 1.728274], [2.730281, 5.219613, 1.728274], [-0.394693, 1.974354, 2.853759], [0.398511, 4.497806, 2.853759], [1.943341, 6.30468, 4.02295], [-1.939523, 3.781229, 4.02295], [-0.405117, 0.54338, 5.104569], [0.408935, 3.066831, 5.104569], [-0.401537, 1.260684, 16.762403], [-4.277591, 3.784136, 16.762403], [-2.746338, 5.595296, 15.511534], [-1.93279, 3.071845, 15.511534], [-0.398147, -0.16578, 14.43096], [0.401965, 7.404574, 14.43096], [-2.736546, 4.161735, 13.259635], [-1.942581, 6.685187, 13.259635], [-0.386938, 8.487844, 12.138965], [0.390757, 0.91749, 12.138965], [-2.728411, 2.702609, 10.977829], [-1.950716, 5.22606, 10.977829], [-0.395073, 7.028718, 9.85716], [-4.284054, 4.505266, 9.85716], [-2.73962, 6.30933, 8.685835], [-1.939508, 3.785878, 8.685835], [-0.404865, 0.548254, 7.605261], [0.408683, 8.118608, 7.605261], [-2.743009, 4.882866, 6.354392], [-1.936118, 2.359414, 6.354392]]}, "relaxed_by_dft_angstrom": {"symbols": ["Ru", "Ru", "Ru", "Ru", "Ru", "Ru", "Ru", "Ru", "Ru", "Ru", "Ru", "Ru", "Ru", "Ru", "Ru", "Ru", "Ru", "Ru", "Ru", "Ru", "Ru", "Ru", "Ru", "Ru", "Ru", "Ru", "Ru", "Ru", "Ru", "Ru", "Ru", "Ru", "Ru", "Ru", "Ru", "Ru", "Ru", "Ru", "Ru", "Ru", "Ru", "Ru", "Ru", "Ru", "Ru", "Ru", "Ru", "Ru", "Ru", "Ru", "Ru", "Ru", "Ru", "Ru", "Ru", "Ru", "Ru", "Ru", "Ru", "Ru", "Ru", "Ru", "Ru", "Ru", "Ru", "Ru", "Ru", "Ru", "Ru", "Ru", "Ru", "Ru", "Ru", "Ru", "Ru", "Ru", "Ru", "Ru", "Ru", "Ru"], "cell": [[4.682946, 5.046903, 0.0], [-4.682946, 5.046903, 0.0], [0.0, -1.429956, 23.09771]], "positions": [[1.939258, 5.599033, 18.01309], [-1.93544, 3.075581, 18.01309], [-0.406529, -0.155664, 19.085657], [0.410347, 2.367787, 19.085657], [1.948109, 4.169616, 20.267463], [-1.94429, 1.646165, 20.267463], [-0.388038, 3.449269, 21.385978], [0.391856, 0.925818, 21.385978], [-2.73107, 2.711311, 22.546359], [2.734889, 5.234763, 22.546359], [-0.389597, 8.479142, 0.570435], [0.393416, 5.95569, 0.570435], [1.953435, 2.694281, 1.730817], [-1.949617, 5.217732, 1.730817], [-0.393364, 7.020837, 2.849332], [-4.285763, 4.497385, 2.849332], [-2.748002, 6.299214, 4.031138], [2.75182, 3.775763, 4.031138], [-0.402215, 5.59142, 5.103704], [0.406033, 8.114872, 5.103704], [-0.407131, 6.328487, 16.761617], [0.41095, 3.805036, 16.761617], [1.941139, 5.592477, 15.512982], [2.745625, 3.069026, 15.512982], [-0.407214, 4.881771, 14.439165], [0.411032, 2.35832, 14.439165], [1.949992, 4.158378, 13.253565], [-1.946174, 1.634926, 13.253565], [-0.389799, 3.446224, 12.144681], [0.393618, 5.969675, 12.144681], [1.951674, 2.697327, 10.972114], [2.735091, 5.220778, 10.972114], [-0.391481, 1.985172, 9.86323], [0.395299, 4.508624, 9.86323], [1.934259, 6.308682, 8.67763], [2.752505, 3.78523, 8.67763], [-0.400334, 5.597976, 7.603812], [0.404152, 3.074524, 7.603812], [1.934342, 4.861966, 6.355178], [-1.930523, 7.385417, 6.355178], [-2.743688, 5.599033, 18.01309], [2.747506, 3.075581, 18.01309], [-0.406529, 4.891239, 19.085657], [0.410347, 7.41469, 19.085657], [-2.734837, 4.169616, 20.267463], [-1.94429, 6.693068, 20.267463], [4.294908, 3.449269, 21.385978], [0.391856, 5.972721, 21.385978], [1.951876, 2.711311, 22.546359], [-1.948057, 5.234763, 22.546359], [-0.389597, 3.432239, 0.570435], [0.393416, 0.908787, 0.570435], [1.953435, 7.741184, 1.730817], [2.733329, 5.217732, 1.730817], [-0.393364, 1.973934, 2.849332], [0.397183, 4.497385, 2.849332], [1.934944, 6.299214, 4.031138], [-1.931126, 3.775763, 4.031138], [-0.402215, 0.544517, 5.103704], [0.406033, 3.067969, 5.103704], [-0.407131, 1.281584, 16.761617], [-4.271996, 3.805036, 16.761617], [-2.741807, 5.592477, 15.512982], [-1.937321, 3.069026, 15.512982], [-0.407214, -0.165132, 14.439165], [0.411032, 7.405223, 14.439165], [-2.732954, 4.158378, 13.253565], [-1.946174, 6.681829, 13.253565], [-0.389799, 8.493127, 12.144681], [0.393618, 0.922772, 12.144681], [-2.731272, 2.697327, 10.972114], [-1.947855, 5.220778, 10.972114], [-0.391481, 7.032075, 9.86323], [-4.287647, 4.508624, 9.86323], [-2.748687, 6.308682, 8.67763], [-1.930441, 3.78523, 8.67763], [-0.400334, 0.551073, 7.603812], [0.404152, 8.121427, 7.603812], [-2.748604, 4.861966, 6.355178], [-1.930523, 2.338514, 6.355178]]}}, {"cell": "(11-22) twin boundary with one Tc", "site": "in place of one Ru, 0.0 Å from site 2, with like sites only 2.65 Å apart, 12 neighbours at 2.60–2.75 Å and the next at 3.74", "energy_from_the_grain_eV": 0.0, "k_mesh": [5, 5, 2], "energy_eV": -470770.7745902633, "stress_GPa": [[1.6965, 0.0138, 0.0121], [0.0138, 0.8287, 0.0406], [0.0121, 0.0406, -0.1863]], "total_site_moment_bohr_magnetons": 0.0, "start_made_by": "relaxation in the learned potential PET-OMat", "start_angstrom": {"symbols": ["Ru", "Ru", "Ru", "Ru", "Ru", "Ru", "Ru", "Ru", "Ru", "Ru", "Ru", "Ru", "Ru", "Ru", "Ru", "Ru", "Ru", "Ru", "Ru", "Ru", "Ru", "Ru", "Ru", "Ru", "Ru", "Ru", "Ru", "Ru", "Ru", "Ru", "Ru", "Ru", "Ru", "Ru", "Ru", "Ru", "Ru", "Ru", "Ru", "Ru", "Ru", "Ru", "Ru", "Ru", "Ru", "Ru", "Ru", "Ru", "Ru", "Ru", "Ru", "Ru", "Ru", "Ru", "Ru", "Ru", "Ru", "Ru", "Ru", "Ru", "Ru", "Ru", "Ru", "Ru", "Tc", "Ru", "Ru", "Ru", "Ru", "Ru", "Ru", "Ru", "Ru", "Ru", "Ru", "Ru", "Ru", "Ru", "Ru", "Ru"], "cell": [[4.682946, 5.046903, 0.0], [-4.682946, 5.046903, 0.0], [0.0, -1.429956, 23.09771]], "positions": [[1.943965, 5.602094, 18.01834], [-1.928915, 3.079478, 18.019328], [-0.401376, -0.151395, 19.092613], [0.415247, 2.372351, 19.092712], [1.952114, 4.173111, 20.273543], [-1.939627, 1.650206, 20.27353], [-0.384004, 3.453069, 21.392284], [0.395887, 0.929302, 21.392128], [-2.726894, 2.71506, 22.551849], [2.738636, 5.238336, 22.551978], [-0.385597, 8.482281, 0.57595], [0.397567, 5.958828, 0.576181], [1.957121, 2.697588, 1.736133], [-1.946048, 5.221007, 1.735962], [-0.389781, 7.024001, 2.854264], [-4.282134, 4.500331, 2.853808], [-2.744459, 6.30212, 4.035756], [2.755261, 3.778863, 4.035919], [-0.397753, 5.594442, 5.107783], [0.409095, 8.117628, 5.10831], [-0.404984, 6.332484, 16.768644], [0.413754, 3.806936, 16.767642], [1.945299, 5.593546, 15.520927], [2.747921, 3.069075, 15.521411], [-0.405606, 4.882731, 14.44258], [0.414438, 2.359567, 14.443492], [1.957725, 4.156795, 13.254233], [-1.944319, 1.632958, 13.258959], [-0.386812, 3.441739, 12.148337], [0.396947, 5.96865, 12.148276], [1.956334, 2.70153, 10.975953], [2.739035, 5.222717, 10.977037], [-0.388591, 1.987081, 9.863948], [0.398896, 4.507816, 9.866914], [1.937579, 6.309383, 8.680724], [2.756596, 3.785606, 8.681192], [-0.396433, 5.599116, 7.609156], [0.407648, 3.075883, 7.606967], [1.937951, 4.863827, 6.359196], [-1.927293, 7.386427, 6.359343], [-2.742635, 5.601841, 18.017138], [2.754571, 3.07995, 18.020395], [-0.402867, 4.894594, 19.093186], [0.41422, 7.415467, 19.093384], [-2.731258, 4.172709, 20.273579], [-1.940403, 6.696257, 20.273452], [4.29816, 3.452859, 21.392555], [0.395766, 5.977126, 21.391025], [1.955825, 2.714771, 22.552297], [-1.944087, 5.238162, 22.551806], [-0.385754, 3.435607, 0.576121], [0.397329, 0.912107, 0.575653], [1.957189, 7.744474, 1.736316], [2.73699, 5.220932, 1.736039], [-0.389723, 1.976891, 2.854376], [0.400747, 4.500378, 2.853936], [1.938535, 6.302184, 4.03581], [-1.927583, 3.778919, 4.036045], [-0.397617, 0.5472, 5.107853], [0.409053, 3.070672, 5.10814], [-0.405823, 1.283955, 16.768635], [-4.267052, 3.803997, 16.767569], [-2.737389, 5.586314, 15.515714], [-1.933525, 3.06789, 15.517116], [-0.403167, -0.169028, 14.446712], [0.414061, 7.405094, 14.442843], [-2.727198, 4.160667, 13.25765], [-1.943001, 6.680364, 13.259471], [-0.390481, 8.492705, 12.14799], [0.397078, 0.920376, 12.149592], [-2.727288, 2.700429, 10.974515], [-1.944284, 5.221927, 10.975985], [-0.387532, 7.030651, 9.864202], [-4.28493, 4.508474, 9.867645], [-2.746153, 6.309838, 8.680796], [-1.927228, 3.786542, 8.681785], [-0.396555, 0.552086, 7.608208], [0.408041, 8.122875, 7.606514], [-2.744562, 4.863866, 6.359272], [-1.926966, 2.339458, 6.358935]]}, "relaxed_by_dft_angstrom": {"symbols": ["Ru", "Ru", "Ru", "Ru", "Ru", "Ru", "Ru", "Ru", "Ru", "Ru", "Ru", "Ru", "Ru", "Ru", "Ru", "Ru", "Ru", "Ru", "Ru", "Ru", "Ru", "Ru", "Ru", "Ru", "Ru", "Ru", "Ru", "Ru", "Ru", "Ru", "Ru", "Ru", "Ru", "Ru", "Ru", "Ru", "Ru", "Ru", "Ru", "Ru", "Ru", "Ru", "Ru", "Ru", "Ru", "Ru", "Ru", "Ru", "Ru", "Ru", "Ru", "Ru", "Ru", "Ru", "Ru", "Ru", "Ru", "Ru", "Ru", "Ru", "Ru", "Ru", "Ru", "Ru", "Tc", "Ru", "Ru", "Ru", "Ru", "Ru", "Ru", "Ru", "Ru", "Ru", "Ru", "Ru", "Ru", "Ru", "Ru", "Ru"], "cell": [[4.682946, 5.046903, 0.0], [-4.682946, 5.046903, 0.0], [0.0, -1.429956, 23.09771]], "positions": [[1.944648, 5.603697, 18.019426], [-1.931671, 3.080961, 18.019463], [-0.401641, -0.150775, 19.093734], [0.415461, 2.373028, 19.092584], [1.952442, 4.172096, 20.273412], [-1.941073, 1.649023, 20.274495], [-0.384153, 3.453183, 21.392129], [0.396363, 0.928682, 21.392069], [-2.726903, 2.71499, 22.551611], [2.738052, 5.238661, 22.552195], [-0.385841, 8.482301, 0.575716], [0.397121, 5.958467, 0.576156], [1.95701, 2.697673, 1.736102], [-1.945535, 5.221109, 1.736113], [-0.388533, 7.024449, 2.854004], [-4.282607, 4.500772, 2.853913], [-2.744483, 6.301495, 4.035564], [2.756135, 3.777995, 4.03512], [-0.398061, 5.594061, 5.108426], [0.409658, 8.117136, 5.108355], [-0.404208, 6.336137, 16.770424], [0.412433, 3.810706, 16.767029], [1.944917, 5.596068, 15.52275], [2.748744, 3.075867, 15.518953], [-0.408999, 4.881613, 14.443354], [0.41414, 2.358517, 14.444734], [1.958124, 4.155564, 13.253382], [-1.94437, 1.631627, 13.260853], [-0.386855, 3.438214, 12.147033], [0.397603, 5.967249, 12.14753], [1.957605, 2.7016, 10.978016], [2.738394, 5.22231, 10.977524], [-0.388805, 1.986082, 9.864721], [0.399251, 4.505987, 9.866897], [1.937456, 6.30811, 8.680796], [2.75769, 3.784428, 8.681394], [-0.39683, 5.595783, 7.609139], [0.408465, 3.07385, 7.60681], [1.939189, 4.863573, 6.359291], [-1.927823, 7.387245, 6.359867], [-2.741884, 5.601893, 18.015366], [2.752271, 3.081171, 18.019788], [-0.403475, 4.894177, 19.093454], [0.41368, 7.416115, 19.094915], [-2.731351, 4.172943, 20.27441], [-1.942553, 6.695567, 20.272363], [4.297733, 3.452382, 21.391946], [0.396012, 5.977203, 21.390468], [1.955596, 2.714989, 22.552202], [-1.944512, 5.23849, 22.552112], [-0.385949, 3.435033, 0.57565], [0.397012, 0.911897, 0.57582], [1.957216, 7.744424, 1.736319], [2.737154, 5.220832, 1.7365], [-0.388746, 1.977163, 2.853999], [0.400088, 4.501133, 2.854271], [1.938545, 6.301634, 4.035906], [-1.926894, 3.778096, 4.035656], [-0.398177, 0.546524, 5.108027], [0.409835, 3.070399, 5.107952], [-0.405588, 1.287959, 16.770179], [-4.271002, 3.807924, 16.76554], [-2.733372, 5.591085, 15.515935], [-1.935804, 3.070163, 15.519889], [-0.402446, -0.16698, 14.442447], [0.414457, 7.405366, 14.438752], [-2.725588, 4.162426, 13.259255], [-1.942449, 6.682144, 13.259535], [-0.389559, 8.491156, 12.147495], [0.396855, 0.916498, 12.149502], [-2.725154, 2.698834, 10.974932], [-1.945335, 5.22238, 10.97675], [-0.386792, 7.027369, 9.861791], [-4.284569, 4.508422, 9.866931], [-2.744975, 6.307379, 8.681238], [-1.926753, 3.785393, 8.683219], [-0.396275, 0.550206, 7.606442], [0.407799, 8.121028, 7.606328], [-2.743382, 4.863701, 6.359604], [-1.927288, 2.340096, 6.359588]]}}, {"cell": "(11-22) twin boundary with one Tc", "site": "in place of one Ru, 0.0 Å from site 3, with like sites only 2.65 Å apart, 12 neighbours at 2.65–2.76 Å and the next at 3.81", "energy_from_the_grain_eV": 0.001, "k_mesh": [5, 5, 2], "energy_eV": -470770.7736848539, "stress_GPa": [[1.7393, -0.0218, 0.0009], [-0.0218, 0.7818, 0.0702], [0.0009, 0.0702, -0.134]], "total_site_moment_bohr_magnetons": 0.0, "start_made_by": "relaxation in the learned potential PET-OMat", "start_angstrom": {"symbols": ["Ru", "Ru", "Ru", "Ru", "Ru", "Ru", "Ru", "Ru", "Ru", "Ru", "Ru", "Ru", "Ru", "Ru", "Ru", "Ru", "Ru", "Ru", "Ru", "Ru", "Ru", "Ru", "Ru", "Ru", "Ru", "Ru", "Ru", "Ru", "Ru", "Ru", "Ru", "Ru", "Ru", "Ru", "Ru", "Ru", "Ru", "Ru", "Ru", "Ru", "Ru", "Ru", "Ru", "Ru", "Ru", "Ru", "Ru", "Ru", "Ru", "Ru", "Ru", "Ru", "Ru", "Ru", "Ru", "Ru", "Ru", "Ru", "Ru", "Ru", "Ru", "Tc", "Ru", "Ru", "Ru", "Ru", "Ru", "Ru", "Ru", "Ru", "Ru", "Ru", "Ru", "Ru", "Ru", "Ru", "Ru", "Ru", "Ru", "Ru"], "cell": [[4.682946, 5.046903, 0.0], [-4.682946, 5.046903, 0.0], [0.0, -1.429956, 23.09771]], "positions": [[1.943846, 5.601361, 18.018393], [-1.932722, 3.078683, 18.018794], [-0.403765, -0.156418, 19.089766], [0.414303, 2.364905, 19.094748], [1.952829, 4.172782, 20.273664], [-1.940828, 1.65129, 20.27271], [-0.385226, 3.450696, 21.393068], [0.395407, 0.928632, 21.39407], [-2.727791, 2.7129, 22.55261], [2.739764, 5.23727, 22.552867], [-0.386498, 8.481494, 0.577436], [0.397044, 5.958715, 0.574802], [1.956825, 2.696697, 1.736851], [-1.946044, 5.220057, 1.736229], [-0.389587, 7.022823, 2.854724], [-4.282151, 4.499382, 2.854461], [-2.744289, 6.301347, 4.036075], [2.755405, 3.778122, 4.036395], [-0.397628, 5.593438, 5.108317], [0.409157, 8.116802, 5.108947], [-0.408853, 6.327983, 16.766661], [0.416986, 3.805608, 16.766238], [1.946137, 5.5944, 15.517514], [2.74636, 3.073789, 15.517263], [-0.403641, 4.882771, 14.441567], [0.414768, 2.354289, 14.439701], [1.954716, 4.160867, 13.256979], [-1.94274, 1.638799, 13.257991], [-0.386676, 3.447182, 12.147366], [0.396464, 5.968969, 12.145946], [1.955734, 2.699917, 10.976044], [2.740273, 5.22242, 10.975636], [-0.387127, 1.987138, 9.866306], [0.398768, 4.510444, 9.868815], [1.93815, 6.310495, 8.681822], [2.756238, 3.786769, 8.681573], [-0.396023, 5.599696, 7.60863], [0.408221, 3.076148, 7.607479], [1.93839, 4.863606, 6.359534], [-1.926858, 7.386075, 6.359594], [-2.738581, 5.600521, 18.02113], [2.749186, 3.081159, 18.018595], [-0.402955, 4.892956, 19.093206], [0.41571, 7.415375, 19.092267], [-2.731422, 4.172826, 20.271677], [-1.94136, 6.698023, 20.274373], [4.29904, 3.451052, 21.392348], [0.394511, 5.973039, 21.394903], [1.955873, 2.714172, 22.551921], [-1.944777, 5.236435, 22.55272], [-0.385597, 3.434708, 0.576966], [0.397085, 0.910722, 0.576304], [1.957283, 7.743867, 1.736618], [2.736516, 5.220113, 1.736367], [-0.389868, 1.976028, 2.855018], [0.400936, 4.499209, 2.854852], [1.938568, 6.301427, 4.036252], [-1.927556, 3.778134, 4.036497], [-0.397568, 0.546494, 5.108475], [0.409249, 3.069819, 5.108801], [-0.405029, 1.283791, 16.766535], [-4.263448, 3.808275, 16.766149], [-2.7362, 5.593442, 15.515211], [-1.935523, 3.071384, 15.516952], [-0.404247, -0.166905, 14.445396], [0.41574, 7.404933, 14.442544], [-2.729701, 4.160743, 13.259192], [-1.94317, 6.685553, 13.256194], [-0.385222, 8.494452, 12.148101], [0.397212, 0.924585, 12.146842], [-2.728014, 2.698591, 10.97543], [-1.944283, 5.221586, 10.975806], [-0.38794, 7.033934, 9.865764], [-4.284005, 4.509381, 9.86747], [-2.745124, 6.310237, 8.681527], [-1.926272, 3.78664, 8.681894], [-0.396303, 0.552902, 7.608495], [0.408165, 8.123244, 7.60788], [-2.744428, 4.863621, 6.359607], [-1.926921, 2.339334, 6.359694]]}, "relaxed_by_dft_angstrom": {"symbols": ["Ru", "Ru", "Ru", "Ru", "Ru", "Ru", "Ru", "Ru", "Ru", "Ru", "Ru", "Ru", "Ru", "Ru", "Ru", "Ru", "Ru", "Ru", "Ru", "Ru", "Ru", "Ru", "Ru", "Ru", "Ru", "Ru", "Ru", "Ru", "Ru", "Ru", "Ru", "Ru", "Ru", "Ru", "Ru", "Ru", "Ru", "Ru", "Ru", "Ru", "Ru", "Ru", "Ru", "Ru", "Ru", "Ru", "Ru", "Ru", "Ru", "Ru", "Ru", "Ru", "Ru", "Ru", "Ru", "Ru", "Ru", "Ru", "Ru", "Ru", "Ru", "Tc", "Ru", "Ru", "Ru", "Ru", "Ru", "Ru", "Ru", "Ru", "Ru", "Ru", "Ru", "Ru", "Ru", "Ru", "Ru", "Ru", "Ru", "Ru"], "cell": [[4.682946, 5.046903, 0.0], [-4.682946, 5.046903, 0.0], [0.0, -1.429956, 23.09771]], "positions": [[1.943647, 5.60272, 18.016831], [-1.937337, 3.079033, 18.018374], [-0.401968, -0.159119, 19.08877], [0.415694, 2.364477, 19.095085], [1.953687, 4.1729, 20.272389], [-1.941289, 1.649965, 20.271496], [-0.384981, 3.448946, 21.392833], [0.396898, 0.927497, 21.392889], [-2.727611, 2.713314, 22.551534], [2.738657, 5.236846, 22.552197], [-0.3861, 8.479633, 0.576501], [0.397484, 5.957525, 0.574025], [1.957092, 2.695919, 1.73672], [-1.94564, 5.220175, 1.735973], [-0.388456, 7.023324, 2.854725], [-4.282884, 4.499702, 2.854284], [-2.744449, 6.300282, 4.035605], [2.755773, 3.777204, 4.036024], [-0.398704, 5.592803, 5.109354], [0.409861, 8.116642, 5.109132], [-0.404705, 6.330513, 16.766268], [0.41521, 3.811008, 16.766107], [1.945842, 5.59687, 15.519154], [2.745337, 3.077179, 15.518275], [-0.403878, 4.883123, 14.44329], [0.416444, 2.355375, 14.438837], [1.955414, 4.162034, 13.25819], [-1.942905, 1.63931, 13.259033], [-0.386597, 3.445085, 12.14709], [0.396707, 5.966463, 12.145626], [1.956319, 2.700584, 10.97764], [2.739063, 5.223035, 10.976354], [-0.386855, 1.987202, 9.867306], [0.398625, 4.510802, 9.869977], [1.937617, 6.309938, 8.682752], [2.756725, 3.786546, 8.682249], [-0.396221, 5.598497, 7.608379], [0.407766, 3.074968, 7.607602], [1.938859, 4.86337, 6.360302], [-1.927686, 7.386902, 6.360146], [-2.73617, 5.601287, 18.019442], [2.747392, 3.083004, 18.01754], [-0.403417, 4.892093, 19.091168], [0.415774, 7.415422, 19.093264], [-2.73012, 4.170625, 20.271356], [-1.944427, 6.696175, 20.27225], [4.298745, 3.449995, 21.392788], [0.395462, 5.970531, 21.394414], [1.956511, 2.714093, 22.550756], [-1.944857, 5.236155, 22.55224], [-0.385262, 3.434, 0.576458], [0.397202, 0.91017, 0.577755], [1.95688, 7.743617, 1.736213], [2.73706, 5.219697, 1.736651], [-0.38926, 1.975799, 2.854554], [0.400088, 4.498722, 2.85538], [1.93805, 6.300417, 4.03604], [-1.926957, 3.777025, 4.036279], [-0.39817, 0.545867, 5.109172], [0.409793, 3.069089, 5.108981], [-0.402806, 1.290261, 16.765997], [-4.266543, 3.814644, 16.766059], [-2.734253, 5.596086, 15.516225], [-1.93935, 3.073335, 15.517545], [-0.402769, -0.168044, 14.445797], [0.416677, 7.406034, 14.441338], [-2.728566, 4.159686, 13.259425], [-1.945547, 6.685203, 13.258205], [-0.38534, 8.493314, 12.147036], [0.398051, 0.923961, 12.146977], [-2.727974, 2.699528, 10.97688], [-1.944808, 5.222258, 10.976262], [-0.38745, 7.032395, 9.867264], [-4.284332, 4.510177, 9.86601], [-2.745577, 6.309559, 8.682039], [-1.926602, 3.786678, 8.682968], [-0.396674, 0.551703, 7.607825], [0.407655, 8.121671, 7.608068], [-2.743806, 4.863354, 6.360154], [-1.927859, 2.339973, 6.359462]]}}, {"cell": "(11-22) twin boundary with one Tc", "site": "in place of one Ru, 0.0 Å from site 1, with like sites only 2.50 Å apart, 11 neighbours at 2.48–2.77 Å and the next at 3.62", "energy_from_the_grain_eV": 0.003, "k_mesh": [5, 5, 2], "energy_eV": -470770.7717506824, "stress_GPa": [[1.6844, 0.0063, -0.0485], [0.0063, 0.8338, 0.0348], [-0.0485, 0.0348, -0.1402]], "total_site_moment_bohr_magnetons": 0.0, "start_made_by": "relaxation in the learned potential PET-OMat", "start_angstrom": {"symbols": ["Ru", "Ru", "Ru", "Ru", "Ru", "Ru", "Ru", "Ru", "Ru", "Ru", "Ru", "Ru", "Ru", "Ru", "Ru", "Ru", "Ru", "Ru", "Ru", "Ru", "Ru", "Ru", "Ru", "Ru", "Ru", "Ru", "Ru", "Ru", "Ru", "Ru", "Ru", "Ru", "Ru", "Ru", "Ru", "Ru", "Ru", "Ru", "Ru", "Ru", "Ru", "Ru", "Ru", "Ru", "Ru", "Ru", "Ru", "Ru", "Ru", "Ru", "Ru", "Ru", "Ru", "Ru", "Ru", "Ru", "Ru", "Ru", "Ru", "Ru", "Ru", "Ru", "Ru", "Ru", "Ru", "Ru", "Ru", "Ru", "Ru", "Ru", "Ru", "Ru", "Ru", "Ru", "Ru", "Ru", "Tc", "Ru", "Ru", "Ru"], "cell": [[4.682946, 5.046903, 0.0], [-4.682946, 5.046903, 0.0], [0.0, -1.429956, 23.09771]], "positions": [[1.942228, 5.600731, 18.018465], [-1.931179, 3.077523, 18.017993], [-0.403176, -0.153232, 19.091502], [0.413757, 2.369415, 19.090363], [1.95112, 4.171354, 20.272516], [-1.941283, 1.6482, 20.272336], [-0.385596, 3.451404, 21.390936], [0.394256, 0.92801, 21.391067], [-2.728295, 2.713039, 22.550763], [2.737192, 5.236375, 22.551093], [-0.387711, 8.480803, 0.574913], [0.395464, 5.957096, 0.575442], [1.954719, 2.696315, 1.735649], [-1.948108, 5.219909, 1.735604], [-0.392006, 7.023101, 2.854417], [-4.28317, 4.497808, 2.850856], [-2.746693, 6.299711, 4.036298], [2.750498, 3.776032, 4.035303], [-0.39979, 5.595545, 5.108505], [0.406678, 8.122284, 5.110266], [-0.403124, 6.330063, 16.767649], [0.415011, 3.806073, 16.766278], [1.945911, 5.594021, 15.517972], [2.75063, 3.070704, 15.51865], [-0.402234, 4.88279, 14.441818], [0.415922, 2.359307, 14.44619], [1.955275, 4.16055, 13.259004], [-1.940144, 1.637074, 13.258881], [-0.383588, 3.450843, 12.152916], [0.399569, 5.972875, 12.150912], [1.959694, 2.698006, 10.976111], [2.741597, 5.222075, 10.976217], [-0.388669, 1.987476, 9.866159], [0.402098, 4.511462, 9.871378], [1.945932, 6.309644, 8.686116], [2.759951, 3.795254, 8.678555], [-0.398845, 5.5996, 7.610344], [0.409645, 3.075677, 7.612439], [1.930497, 4.859434, 6.354643], [-1.929005, 7.3875, 6.361444], [-2.740457, 5.600837, 18.018656], [2.751708, 3.077798, 18.01813], [-0.403095, 4.893653, 19.091419], [0.413703, 7.416411, 19.090248], [-2.731861, 4.171362, 20.272622], [-1.941371, 6.69503, 20.272467], [4.297291, 3.45102, 21.390783], [0.394547, 5.974629, 21.390869], [1.954204, 2.713199, 22.551283], [-1.945607, 5.236654, 22.551213], [-0.387006, 3.433418, 0.576455], [0.395981, 0.910039, 0.573854], [1.954284, 7.742472, 1.734969], [2.735017, 5.21997, 1.735455], [-0.391858, 1.978101, 2.849332], [0.398949, 4.499076, 2.855256], [1.935317, 6.301621, 4.037329], [-1.929175, 3.777598, 4.032747], [-0.404793, 0.544495, 5.111399], [0.402988, 3.064218, 5.110146], [-0.40314, 1.283, 16.767009], [-4.267782, 3.806019, 16.766817], [-2.736694, 5.59405, 15.518275], [-1.932764, 3.070502, 15.518328], [-0.402075, -0.163143, 14.44384], [0.415358, 7.406016, 14.445891], [-2.728943, 4.159973, 13.259286], [-1.941288, 6.682965, 13.258002], [-0.385343, 8.494654, 12.152737], [0.398442, 0.925576, 12.149825], [-2.725936, 2.697576, 10.975805], [-1.940939, 5.222294, 10.977821], [-0.384669, 7.039935, 9.868492], [-4.282478, 4.51335, 9.86794], [-2.738858, 6.305702, 8.682737], [-1.924837, 3.786933, 8.682298], [-0.388657, 0.551163, 7.59552], [0.416956, 8.120514, 7.607678], [-2.742377, 4.864531, 6.362515], [-1.930871, 2.339086, 6.360155]]}, "relaxed_by_dft_angstrom": {"symbols": ["Ru", "Ru", "Ru", "Ru", "Ru", "Ru", "Ru", "Ru", "Ru", "Ru", "Ru", "Ru", "Ru", "Ru", "Ru", "Ru", "Ru", "Ru", "Ru", "Ru", "Ru", "Ru", "Ru", "Ru", "Ru", "Ru", "Ru", "Ru", "Ru", "Ru", "Ru", "Ru", "Ru", "Ru", "Ru", "Ru", "Ru", "Ru", "Ru", "Ru", "Ru", "Ru", "Ru", "Ru", "Ru", "Ru", "Ru", "Ru", "Ru", "Ru", "Ru", "Ru", "Ru", "Ru", "Ru", "Ru", "Ru", "Ru", "Ru", "Ru", "Ru", "Ru", "Ru", "Ru", "Ru", "Ru", "Ru", "Ru", "Ru", "Ru", "Ru", "Ru", "Ru", "Ru", "Ru", "Ru", "Tc", "Ru", "Ru", "Ru"], "cell": [[4.682946, 5.046903, 0.0], [-4.682946, 5.046903, 0.0], [0.0, -1.429956, 23.09771]], "positions": [[1.942228, 5.60087, 18.017611], [-1.932209, 3.077162, 18.017694], [-0.403376, -0.153607, 19.091066], [0.414061, 2.369829, 19.090706], [1.951977, 4.170516, 20.272608], [-1.942389, 1.647141, 20.272514], [-0.385642, 3.450479, 21.389681], [0.394367, 0.926722, 21.390454], [-2.728078, 2.712629, 22.550741], [2.737155, 5.235658, 22.550835], [-0.388061, 8.479741, 0.573752], [0.395085, 5.956445, 0.575069], [1.954794, 2.69518, 1.735617], [-1.947863, 5.218609, 1.735539], [-0.390247, 7.02281, 2.853003], [-4.283383, 4.4983, 2.851509], [-2.746485, 6.29864, 4.03512], [2.749587, 3.773799, 4.034035], [-0.399659, 5.592392, 5.106435], [0.406284, 8.117565, 5.110848], [-0.401759, 6.331232, 16.767948], [0.4134, 3.807096, 16.766123], [1.946249, 5.59568, 15.519108], [2.750842, 3.072301, 15.518748], [-0.40301, 4.884651, 14.441291], [0.416952, 2.362322, 14.445743], [1.955561, 4.161332, 13.25918], [-1.940125, 1.638755, 13.258754], [-0.382181, 3.452541, 12.155052], [0.39935, 5.973882, 12.151189], [1.960435, 2.699734, 10.97771], [2.742017, 5.223924, 10.976163], [-0.38883, 1.989129, 9.870732], [0.40382, 4.513278, 9.871624], [1.944353, 6.311091, 8.688514], [2.757522, 3.794748, 8.679744], [-0.399039, 5.597611, 7.607857], [0.410237, 3.076262, 7.613562], [1.931122, 4.859473, 6.351376], [-1.92615, 7.386977, 6.361885], [-2.739903, 5.601386, 18.01764], [2.750895, 3.077835, 18.018055], [-0.403623, 4.893027, 19.090697], [0.413611, 7.416541, 19.090966], [-2.731303, 4.170108, 20.272286], [-1.942469, 6.694083, 20.272395], [4.297351, 3.450556, 21.390311], [0.394956, 5.97352, 21.389863], [1.954225, 2.712128, 22.550763], [-1.945754, 5.235612, 22.550663], [-0.386031, 3.431941, 0.576628], [0.39589, 0.908444, 0.57389], [1.952548, 7.741784, 1.733562], [2.735917, 5.219713, 1.736704], [-0.391226, 1.977526, 2.848526], [0.398659, 4.498797, 2.854951], [1.935999, 6.299407, 4.037747], [-1.930561, 3.774538, 4.030657], [-0.406496, 0.542175, 5.11456], [0.402899, 3.062802, 5.112111], [-0.402543, 1.283608, 16.766358], [-4.268387, 3.807363, 16.767029], [-2.736726, 5.59585, 15.519184], [-1.932606, 3.072191, 15.517994], [-0.402281, -0.162031, 14.446528], [0.416085, 7.408342, 14.445987], [-2.727698, 4.161231, 13.259024], [-1.941882, 6.683451, 13.257819], [-0.385383, 8.494729, 12.151926], [0.39806, 0.925064, 12.150644], [-2.726108, 2.69909, 10.975151], [-1.941996, 5.224382, 10.977861], [-0.384219, 7.040773, 9.869568], [-4.28293, 4.516683, 9.867203], [-2.737725, 6.305761, 8.683271], [-1.922512, 3.785142, 8.680308], [-0.387467, 0.551456, 7.597544], [0.416393, 8.117093, 7.607902], [-2.743018, 4.866726, 6.361653], [-1.934653, 2.342419, 6.360497]]}}, {"cell": "clean Σ7(0001) twist boundary", "k_mesh": [5, 5, 1], "energy_eV": -494812.4085025816, "stress_GPa": [[0.6578, 0.0154, 0.0758], [0.0154, 0.58, 0.4806], [0.0758, 0.4806, -0.583]], "total_site_moment_bohr_magnetons": 0.0, "start_made_by": "relaxation in the learned potential PET-OMat", "start_angstrom": {"symbols": ["Ru", "Ru", "Ru", "Ru", "Ru", "Ru", "Ru", "Ru", "Ru", "Ru", "Ru", "Ru", "Ru", "Ru", "Ru", "Ru", "Ru", "Ru", "Ru", "Ru", "Ru", "Ru", "Ru", "Ru", "Ru", "Ru", "Ru", "Ru", "Ru", "Ru", "Ru", "Ru", "Ru", "Ru", "Ru", "Ru", "Ru", "Ru", "Ru", "Ru", "Ru", "Ru", "Ru", "Ru", "Ru", "Ru", "Ru", "Ru", "Ru", "Ru", "Ru", "Ru", "Ru", "Ru", "Ru", "Ru", "Ru", "Ru", "Ru", "Ru", "Ru", "Ru", "Ru", "Ru", "Ru", "Ru", "Ru", "Ru", "Ru", "Ru", "Ru", "Ru", "Ru", "Ru", "Ru", "Ru", "Ru", "Ru", "Ru", "Ru", "Ru", "Ru", "Ru", "Ru"], "cell": [[6.75925, 2.341473, 0.0], [1.35185, 7.024419, 0.0], [0.225308, 2.809767, 25.827049]], "positions": [[0.902868, 3.211576, 22.634739], [6.273424, 4.771866, 20.570507], [2.272997, 5.568204, 22.641307], [0.995891, 4.755861, 20.528429], [3.634771, 7.895809, 22.659712], [2.262351, 7.191777, 20.583], [4.953037, 10.230827, 22.644286], [3.587868, 9.466134, 20.482817], [4.951775, 5.563034, 22.679891], [3.578474, 4.743721, 20.551294], [6.321469, 7.865378, 22.657082], [4.992962, 7.099325, 20.512741], [7.659033, 10.244788, 22.645814], [6.302421, 9.418321, 20.603267], [0.686711, 0.401295, 1.081702], [7.665914, 11.79725, 24.779835], [2.037118, 2.747386, 1.080806], [0.915997, 4.772589, 24.774962], [3.38613, 5.085299, 1.077103], [2.259016, 7.119687, 24.779676], [4.741876, 7.427949, 1.081066], [3.609691, 9.457248, 24.762253], [4.742724, 2.742212, 1.099537], [3.611227, 4.769961, 24.778631], [6.094287, 5.078427, 1.082655], [4.96678, 7.113478, 24.78574], [7.437415, 7.425723, 1.085965], [6.316775, 9.451075, 24.780367], [2.073836, 7.429092, 5.292091], [7.447708, 8.988986, 3.225661], [2.058842, 2.777042, 5.256673], [0.695641, 1.953935, 3.215358], [3.355308, 5.101786, 5.345286], [2.030174, 4.332796, 3.208727], [4.771797, 7.448068, 5.310386], [3.399852, 6.637977, 3.18046], [4.764372, 2.740607, 5.386003], [3.401707, 1.964692, 3.215275], [6.095573, 5.000514, 5.281654], [4.718445, 4.304192, 3.206577], [7.356886, 7.44464, 5.325313], [6.078654, 6.628881, 3.219114], [1.527866, 5.028132, 16.110754], [6.664718, 7.181141, 18.223745], [4.035603, 4.066397, 16.116173], [2.498455, 3.848061, 18.25843], [7.931295, 10.066205, 16.132493], [6.378504, 9.893301, 18.171444], [3.668701, 6.715937, 16.137154], [2.118374, 6.446765, 18.192878], [6.184978, 5.710265, 16.138042], [4.672639, 5.524188, 18.300774], [3.288831, 9.412189, 16.096887], [0.430285, 2.116533, 18.216664], [5.777623, 8.407314, 16.131516], [4.251338, 8.155354, 18.227038], [1.547048, 5.052375, 11.862162], [6.749485, 7.171768, 13.999498], [4.0543, 4.053639, 11.860983], [2.508498, 3.827598, 13.985798], [7.913766, 10.072383, 11.869683], [6.371462, 9.851587, 13.999765], [3.662779, 6.722991, 11.852136], [2.12053, 6.497933, 13.99763], [6.176185, 5.726581, 11.863688], [4.634583, 5.501326, 14.008517], [1.924368, 2.37216, 11.861516], [0.383234, 2.151433, 13.992624], [5.788143, 8.395804, 11.874574], [4.242523, 8.169536, 14.001038], [1.635983, 5.043784, 7.643166], [6.769664, 7.19568, 9.746989], [4.04586, 4.058929, 7.639888], [2.518893, 3.815795, 9.731402], [7.87046, 10.105978, 7.635613], [5.010824, 2.811502, 9.765272], [3.630803, 6.701983, 7.554616], [2.112703, 6.516207, 9.725546], [6.170389, 5.782035, 7.66414], [4.627182, 5.50647, 9.725727], [1.912656, 2.330351, 7.690208], [0.361871, 2.15711, 9.729363], [5.796156, 8.373907, 7.608014], [4.259148, 8.157594, 9.742872]]}, "relaxed_by_dft_angstrom": {"symbols": ["Ru", "Ru", "Ru", "Ru", "Ru", "Ru", "Ru", "Ru", "Ru", "Ru", "Ru", "Ru", "Ru", "Ru", "Ru", "Ru", "Ru", "Ru", "Ru", "Ru", "Ru", "Ru", "Ru", "Ru", "Ru", "Ru", "Ru", "Ru", "Ru", "Ru", "Ru", "Ru", "Ru", "Ru", "Ru", "Ru", "Ru", "Ru", "Ru", "Ru", "Ru", "Ru", "Ru", "Ru", "Ru", "Ru", "Ru", "Ru", "Ru", "Ru", "Ru", "Ru", "Ru", "Ru", "Ru", "Ru", "Ru", "Ru", "Ru", "Ru", "Ru", "Ru", "Ru", "Ru", "Ru", "Ru", "Ru", "Ru", "Ru", "Ru", "Ru", "Ru", "Ru", "Ru", "Ru", "Ru", "Ru", "Ru", "Ru", "Ru", "Ru", "Ru", "Ru", "Ru"], "cell": [[6.75925, 2.341473, 0.0], [1.35185, 7.024419, 0.0], [0.225308, 2.809767, 25.827049]], "positions": [[0.908792, 3.205476, 22.630252], [6.289533, 4.764894, 20.567296], [2.272858, 5.557547, 22.635755], [0.986373, 4.737231, 20.539075], [3.629604, 7.889319, 22.662644], [2.272736, 7.161603, 20.574546], [4.957556, 10.221301, 22.638516], [3.597254, 9.46409, 20.501941], [4.958827, 5.553173, 22.67764], [3.583399, 4.739599, 20.54551], [6.322589, 7.866634, 22.65319], [4.987436, 7.086538, 20.51908], [7.662405, 10.235023, 22.640287], [6.300674, 9.409823, 20.586335], [0.688528, 0.401273, 1.095444], [7.66629, 11.79822, 24.766783], [2.039298, 2.750667, 1.087625], [0.918363, 4.769259, 24.771678], [3.388663, 5.08893, 1.098839], [2.262864, 7.117142, 24.771539], [4.740085, 7.43395, 1.097937], [3.609862, 9.453592, 24.751876], [4.745325, 2.746498, 1.110454], [3.615456, 4.765013, 24.762643], [6.093595, 5.081548, 1.091955], [4.967098, 7.110065, 24.763826], [7.437149, 7.429977, 1.088748], [6.317033, 9.448626, 24.774463], [2.062757, 7.436791, 5.297872], [7.445714, 8.995305, 3.231039], [2.064392, 2.788939, 5.275507], [0.695929, 1.963811, 3.220875], [3.366294, 5.114991, 5.339251], [2.032436, 4.332841, 3.21257], [4.76922, 7.453279, 5.315918], [3.395908, 6.647746, 3.182224], [4.759841, 2.743291, 5.36512], [3.399234, 1.97564, 3.221279], [6.088373, 5.031912, 5.288662], [4.727035, 4.310366, 3.203161], [7.369325, 7.462649, 5.316503], [6.082201, 6.64078, 3.224191], [1.530126, 5.043136, 16.115482], [6.673588, 7.184978, 18.225622], [4.039669, 4.070057, 16.118487], [2.489797, 3.851593, 18.252466], [7.925754, 10.073951, 16.134712], [6.375124, 9.906801, 18.189666], [3.66809, 6.725406, 16.140739], [2.125283, 6.468551, 18.201953], [6.18271, 5.722132, 16.143165], [4.661313, 5.544233, 18.273199], [3.285354, 9.416169, 16.100107], [0.416734, 2.141605, 18.21412], [5.780229, 8.416187, 16.133762], [4.257736, 8.169572, 18.232619], [1.549224, 5.049625, 11.85374], [6.744457, 7.173854, 14.006943], [4.054473, 4.050647, 11.844917], [2.507241, 3.82872, 14.003605], [7.910844, 10.067573, 11.860994], [6.368734, 9.854477, 14.011397], [3.661501, 6.720672, 11.840802], [2.120823, 6.497823, 14.005657], [6.172593, 5.725614, 11.855891], [4.633011, 5.502563, 14.019895], [1.923936, 2.368489, 11.849815], [0.383732, 2.155296, 13.99988], [5.786143, 8.393932, 11.855855], [4.23963, 8.171379, 14.016644], [1.622238, 5.03875, 7.640122], [6.764555, 7.179211, 9.741753], [4.036976, 4.044691, 7.632622], [2.513121, 3.805672, 9.728886], [7.878681, 10.081303, 7.640669], [5.010843, 2.807336, 9.762901], [3.637635, 6.68282, 7.584277], [2.112224, 6.502581, 9.719521], [6.159208, 5.759993, 7.656279], [4.624528, 5.495915, 9.721134], [1.912095, 2.314523, 7.671173], [0.364678, 2.149043, 9.725783], [5.803502, 8.370088, 7.613211], [4.252063, 8.153317, 9.739669]]}}, {"cell": "Σ7(0001) twist boundary with one Tc", "site": "in place of one Ru, 0.1 Å from site 16, with like sites only 2.69 Å apart, 12 neighbours at 2.59–2.72 Å and the next at 3.71", "energy_from_the_grain_eV": -0.039, "k_mesh": [5, 5, 1], "energy_eV": -494331.6028418997, "stress_GPa": [[0.4678, 0.0313, 0.2124], [0.0313, 0.393, 0.3932], [0.2124, 0.3932, -0.7651]], "total_site_moment_bohr_magnetons": 0.0, "start_made_by": "relaxation in the learned potential PET-OMat", "start_angstrom": {"symbols": ["Ru", "Ru", "Ru", "Ru", "Ru", "Ru", "Ru", "Ru", "Ru", "Ru", "Ru", "Ru", "Ru", "Ru", "Ru", "Ru", "Ru", "Ru", "Ru", "Ru", "Ru", "Ru", "Ru", "Ru", "Ru", "Ru", "Ru", "Ru", "Ru", "Ru", "Ru", "Ru", "Ru", "Ru", "Ru", "Ru", "Ru", "Tc", "Ru", "Ru", "Ru", "Ru", "Ru", "Ru", "Ru", "Ru", "Ru", "Ru", "Ru", "Ru", "Ru", "Ru", "Ru", "Ru", "Ru", "Ru", "Ru", "Ru", "Ru", "Ru", "Ru", "Ru", "Ru", "Ru", "Ru", "Ru", "Ru", "Ru", "Ru", "Ru", "Ru", "Ru", "Ru", "Ru", "Ru", "Ru", "Ru", "Ru", "Ru", "Ru", "Ru", "Ru", "Ru", "Ru"], "cell": [[6.75925, 2.341473, 0.0], [1.35185, 7.024419, 0.0], [0.225308, 2.809767, 25.827049]], "positions": [[0.818169, 3.286809, 22.637726], [6.223321, 4.846562, 20.561111], [2.178951, 5.644963, 22.652634], [0.868699, 4.831186, 20.579652], [3.524164, 7.968303, 22.650254], [2.151819, 7.261066, 20.56007], [4.850877, 10.319391, 22.651351], [3.499985, 9.509532, 20.48931], [4.858187, 5.624481, 22.681628], [3.486032, 4.847009, 20.531287], [6.224244, 7.956045, 22.643801], [4.899675, 7.151586, 20.546629], [7.557685, 10.321885, 22.644597], [6.175581, 9.505075, 20.59314], [0.590337, 0.487107, 1.09854], [7.569681, 11.88331, 24.766316], [1.935432, 2.834317, 1.094848], [0.815378, 4.854563, 24.775919], [3.289784, 5.174485, 1.099592], [2.161512, 7.204125, 24.769716], [4.640524, 7.520306, 1.109815], [3.51123, 9.535002, 24.75301], [4.645937, 2.830087, 1.110366], [3.515041, 4.851045, 24.778399], [5.990567, 5.168392, 1.094589], [4.867207, 7.195383, 24.760146], [7.336421, 7.517496, 1.093741], [6.214964, 9.533439, 24.775371], [1.985281, 7.522536, 5.294165], [7.351454, 9.073637, 3.238208], [1.925365, 2.887807, 5.290891], [0.586563, 2.052381, 3.228085], [3.287206, 5.182047, 5.356144], [1.939342, 4.419357, 3.199504], [4.674241, 7.552613, 5.339315], [3.296204, 6.729942, 3.193544], [4.66501, 2.788194, 5.342113], [3.284382, 2.070137, 3.250072], [5.961417, 5.148241, 5.282563], [4.620962, 4.389797, 3.196914], [7.283334, 7.543909, 5.331722], [5.987185, 6.737461, 3.234109], [1.633698, 4.96563, 16.137065], [6.777761, 7.088887, 18.210695], [4.156481, 3.985103, 16.133223], [2.612422, 3.778225, 18.229103], [8.042232, 9.990442, 16.13582], [6.496113, 9.810753, 18.192333], [3.772912, 6.650732, 16.146459], [2.259351, 6.360923, 18.240243], [6.283995, 5.630146, 16.136822], [4.736169, 5.459795, 18.283551], [3.376233, 9.332631, 16.103186], [0.505929, 2.060774, 18.252124], [5.886182, 8.332406, 16.136443], [4.355845, 8.127983, 18.220279], [1.65435, 4.96436, 11.857774], [6.851477, 7.089348, 14.012322], [4.157469, 3.969901, 11.850384], [2.613427, 3.74689, 14.016137], [8.014535, 9.982867, 11.864837], [6.475597, 9.769991, 14.016932], [3.764458, 6.635778, 11.851585], [2.226483, 6.411806, 14.013975], [6.278852, 5.639125, 11.863233], [4.735198, 5.419425, 14.026965], [2.030916, 2.285576, 11.857303], [0.48776, 2.071278, 14.002466], [5.892693, 8.311692, 11.866396], [4.344957, 8.09111, 14.021129], [1.703686, 4.948355, 7.619685], [6.863605, 7.097032, 9.758793], [4.13167, 4.002132, 7.622864], [2.61303, 3.721356, 9.72861], [7.974574, 9.984283, 7.678773], [5.10216, 2.72691, 9.767114], [3.732488, 6.59014, 7.633727], [2.213516, 6.407289, 9.721212], [6.298098, 5.657588, 7.67866], [4.734208, 5.415981, 9.726608], [2.034413, 2.218296, 7.667648], [0.484546, 2.061709, 9.73176], [5.910377, 8.30492, 7.607057], [4.362018, 8.070759, 9.75972]]}, "relaxed_by_dft_angstrom": {"symbols": ["Ru", "Ru", "Ru", "Ru", "Ru", "Ru", "Ru", "Ru", "Ru", "Ru", "Ru", "Ru", "Ru", "Ru", "Ru", "Ru", "Ru", "Ru", "Ru", "Ru", "Ru", "Ru", "Ru", "Ru", "Ru", "Ru", "Ru", "Ru", "Ru", "Ru", "Ru", "Ru", "Ru", "Ru", "Ru", "Ru", "Ru", "Tc", "Ru", "Ru", "Ru", "Ru", "Ru", "Ru", "Ru", "Ru", "Ru", "Ru", "Ru", "Ru", "Ru", "Ru", "Ru", "Ru", "Ru", "Ru", "Ru", "Ru", "Ru", "Ru", "Ru", "Ru", "Ru", "Ru", "Ru", "Ru", "Ru", "Ru", "Ru", "Ru", "Ru", "Ru", "Ru", "Ru", "Ru", "Ru", "Ru", "Ru", "Ru", "Ru", "Ru", "Ru", "Ru", "Ru"], "cell": [[6.75925, 2.341473, 0.0], [1.35185, 7.024419, 0.0], [0.225308, 2.809767, 25.827049]], "positions": [[0.810056, 3.28143, 22.63426], [6.205795, 4.836391, 20.558185], [2.170462, 5.639322, 22.651348], [0.867985, 4.822589, 20.566933], [3.519989, 7.964254, 22.649196], [2.147634, 7.259083, 20.566481], [4.848647, 10.31185, 22.654351], [3.482575, 9.508569, 20.495688], [4.854495, 5.623614, 22.685316], [3.484125, 4.841738, 20.544936], [6.21785, 7.948708, 22.641816], [4.884776, 7.154287, 20.542321], [7.54986, 10.315792, 22.64462], [6.168271, 9.498678, 20.59157], [0.589439, 0.480173, 1.098328], [7.566603, 11.874969, 24.764792], [1.93426, 2.82842, 1.096557], [0.81483, 4.846958, 24.775085], [3.287413, 5.167999, 1.09988], [2.158734, 7.198867, 24.766151], [4.63975, 7.512077, 1.107075], [3.506608, 9.529655, 24.752367], [4.644448, 2.824113, 1.111141], [3.511178, 4.845268, 24.777257], [5.988688, 5.161455, 1.089929], [4.861797, 7.190285, 24.763055], [7.335821, 7.509736, 1.09684], [6.213723, 9.529126, 24.773033], [1.978232, 7.513599, 5.292375], [7.34915, 9.066889, 3.234668], [1.929745, 2.867905, 5.285017], [0.588366, 2.041521, 3.226936], [3.27952, 5.172758, 5.35191], [1.935764, 4.408462, 3.200935], [4.678639, 7.542619, 5.332221], [3.297964, 6.722131, 3.195204], [4.659578, 2.789088, 5.349808], [3.290929, 2.057252, 3.239191], [5.970212, 5.132813, 5.282865], [4.619263, 4.385233, 3.198868], [7.277798, 7.535979, 5.336234], [5.985955, 6.728004, 3.23352], [1.638384, 4.967718, 16.135995], [6.788726, 7.098713, 18.213532], [4.160428, 3.990038, 16.136553], [2.615632, 3.785063, 18.241289], [8.04513, 9.996122, 16.138437], [6.506981, 9.822218, 18.197274], [3.778606, 6.654403, 16.146044], [2.264733, 6.369709, 18.224062], [6.289046, 5.63648, 16.13835], [4.743812, 5.454614, 18.283464], [3.385684, 9.336943, 16.103641], [0.5215, 2.062511, 18.24638], [5.891848, 8.339082, 16.135723], [4.359195, 8.122408, 18.222835], [1.65445, 4.97065, 11.860665], [6.854877, 7.094667, 14.01543], [4.157968, 3.977482, 11.85351], [2.617203, 3.75282, 14.016603], [8.01489, 9.990893, 11.867193], [6.481131, 9.775643, 14.016188], [3.766465, 6.643701, 11.851405], [2.229927, 6.418925, 14.012297], [6.281762, 5.647565, 11.862209], [4.737977, 5.425602, 14.026059], [2.033925, 2.291957, 11.857783], [0.489173, 2.077709, 14.007834], [5.894358, 8.318184, 11.868064], [4.347115, 8.098614, 14.021305], [1.712495, 4.960674, 7.629041], [6.864325, 7.105485, 9.757599], [4.130693, 4.004205, 7.633475], [2.615727, 3.731177, 9.730527], [7.981165, 9.996337, 7.671162], [5.106516, 2.733294, 9.7639], [3.731811, 6.598004, 7.616137], [2.215154, 6.418722, 9.72284], [6.29625, 5.667432, 7.672149], [4.735138, 5.425194, 9.729253], [2.034009, 2.239031, 7.672769], [0.481966, 2.071737, 9.735884], [5.90563, 8.310433, 7.61045], [4.362507, 8.079515, 9.758351]]}}, {"cell": "Σ7(0001) twist boundary with one Tc", "site": "in place of one Ru, 0.0 Å from site 4, 11 neighbours at 2.61–2.75 Å and the next at 3.22", "energy_from_the_grain_eV": -0.004, "k_mesh": [5, 5, 1], "energy_eV": -494331.56762732746, "stress_GPa": [[0.4927, 0.0441, 0.0101], [0.0441, 0.4209, 0.505], [0.0101, 0.505, -0.7225]], "total_site_moment_bohr_magnetons": 0.0, "start_made_by": "relaxation in the learned potential PET-OMat", "start_angstrom": {"symbols": ["Ru", "Ru", "Ru", "Ru", "Ru", "Ru", "Ru", "Ru", "Ru", "Ru", "Ru", "Ru", "Ru", "Ru", "Ru", "Ru", "Ru", "Ru", "Ru", "Ru", "Ru", "Ru", "Ru", "Ru", "Ru", "Ru", "Ru", "Ru", "Ru", "Ru", "Ru", "Ru", "Ru", "Ru", "Ru", "Ru", "Ru", "Ru", "Ru", "Ru", "Ru", "Ru", "Ru", "Ru", "Ru", "Ru", "Ru", "Ru", "Ru", "Ru", "Ru", "Ru", "Ru", "Ru", "Ru", "Ru", "Ru", "Ru", "Ru", "Ru", "Ru", "Ru", "Ru", "Ru", "Ru", "Ru", "Ru", "Ru", "Ru", "Ru", "Ru", "Ru", "Tc", "Ru", "Ru", "Ru", "Ru", "Ru", "Ru", "Ru", "Ru", "Ru", "Ru", "Ru"], "cell": [[6.75925, 2.341473, 0.0], [1.35185, 7.024419, 0.0], [0.225308, 2.809767, 25.827049]], "positions": [[0.885387, 3.21578, 22.636609], [6.270002, 4.77495, 20.570416], [2.249122, 5.570533, 22.642996], [0.962855, 4.747906, 20.552009], [3.604306, 7.900501, 22.664163], [2.242948, 7.178482, 20.578817], [4.930845, 10.235987, 22.645896], [3.573323, 9.468028, 20.500667], [4.934858, 5.563237, 22.683462], [3.56128, 4.757996, 20.550783], [6.29879, 7.878377, 22.654935], [4.966555, 7.096482, 20.527678], [7.635271, 10.247547, 22.646497], [6.268133, 9.422612, 20.59322], [0.662532, 0.413792, 1.099607], [7.64139, 11.810028, 24.771565], [2.012049, 2.762141, 1.091297], [0.892661, 4.781155, 24.777175], [3.36322, 5.100123, 1.101921], [2.237092, 7.129258, 24.775504], [4.714387, 7.446297, 1.103355], [3.584858, 9.464652, 24.756021], [4.720009, 2.757678, 1.113955], [3.590219, 4.777386, 24.768999], [6.067171, 5.093364, 1.096107], [4.942022, 7.121858, 24.767497], [7.41058, 7.441587, 1.093778], [6.290757, 9.460039, 24.779373], [2.04505, 7.446159, 5.300474], [7.423576, 9.004955, 3.234348], [2.032083, 2.80199, 5.283635], [0.667344, 1.976351, 3.227996], [3.339664, 5.130234, 5.347263], [2.006339, 4.342619, 3.210714], [4.744658, 7.473858, 5.3193], [3.371635, 6.658653, 3.183053], [4.736647, 2.73874, 5.356809], [3.370283, 1.990361, 3.226109], [6.052961, 5.053442, 5.293543], [4.700212, 4.321493, 3.20437], [7.34388, 7.470411, 5.329519], [6.05712, 6.653659, 3.230256], [1.557959, 5.033527, 16.126458], [6.698146, 7.173348, 18.227583], [4.069697, 4.059353, 16.127742], [2.51868, 3.84246, 18.254123], [7.956972, 10.06369, 16.142018], [6.407206, 9.895258, 18.19622], [3.697356, 6.716796, 16.14674], [2.161609, 6.453032, 18.212829], [6.209791, 5.710061, 16.148361], [4.684248, 5.531522, 18.28523], [3.310628, 9.406089, 16.105986], [0.440927, 2.131717, 18.227597], [5.808543, 8.406928, 16.139425], [4.285047, 8.167945, 18.233596], [1.579092, 5.041765, 11.865142], [6.773772, 7.163736, 14.015091], [4.084238, 4.041374, 11.847166], [2.537139, 3.819159, 14.011942], [7.940499, 10.057202, 11.868554], [6.397965, 9.845113, 14.01855], [3.68956, 6.711302, 11.852542], [2.149944, 6.48721, 14.014239], [6.203155, 5.714941, 11.866456], [4.661103, 5.491721, 14.02757], [1.954693, 2.357246, 11.859955], [0.41167, 2.145003, 14.007008], [5.815613, 8.383938, 11.866816], [4.268927, 8.162543, 14.023858], [1.654083, 5.028769, 7.641861], [6.795207, 7.169998, 9.754633], [4.073945, 4.044818, 7.612238], [2.54403, 3.797479, 9.735087], [7.906906, 10.076284, 7.652147], [5.035838, 2.798348, 9.76332], [3.668495, 6.668061, 7.596955], [2.14275, 6.48892, 9.721528], [6.206252, 5.73769, 7.67192], [4.657734, 5.484661, 9.723736], [1.951598, 2.301254, 7.681038], [0.399208, 2.13813, 9.735325], [5.831915, 8.35898, 7.612468], [4.284969, 8.143195, 9.74928]]}, "relaxed_by_dft_angstrom": {"symbols": ["Ru", "Ru", "Ru", "Ru", "Ru", "Ru", "Ru", "Ru", "Ru", "Ru", "Ru", "Ru", "Ru", "Ru", "Ru", "Ru", "Ru", "Ru", "Ru", "Ru", "Ru", "Ru", "Ru", "Ru", "Ru", "Ru", "Ru", "Ru", "Ru", "Ru", "Ru", "Ru", "Ru", "Ru", "Ru", "Ru", "Ru", "Ru", "Ru", "Ru", "Ru", "Ru", "Ru", "Ru", "Ru", "Ru", "Ru", "Ru", "Ru", "Ru", "Ru", "Ru", "Ru", "Ru", "Ru", "Ru", "Ru", "Ru", "Ru", "Ru", "Ru", "Ru", "Ru", "Ru", "Ru", "Ru", "Ru", "Ru", "Ru", "Ru", "Ru", "Ru", "Tc", "Ru", "Ru", "Ru", "Ru", "Ru", "Ru", "Ru", "Ru", "Ru", "Ru", "Ru"], "cell": [[6.75925, 2.341473, 0.0], [1.35185, 7.024419, 0.0], [0.225308, 2.809767, 25.827049]], "positions": [[0.882664, 3.213615, 22.635567], [6.265259, 4.771991, 20.56937], [2.246463, 5.567929, 22.642759], [0.960645, 4.745801, 20.550658], [3.602505, 7.899341, 22.664829], [2.241641, 7.17485, 20.580242], [4.930362, 10.233332, 22.645144], [3.567579, 9.466817, 20.501612], [4.933101, 5.561627, 22.68506], [3.559664, 4.755647, 20.552202], [6.296139, 7.876493, 22.654414], [4.96219, 7.094421, 20.527062], [7.632168, 10.245025, 22.645643], [6.265527, 9.419387, 20.590203], [0.661135, 0.411872, 1.098201], [7.640353, 11.808231, 24.771347], [2.010893, 2.760943, 1.091178], [0.891524, 4.779362, 24.777984], [3.361725, 5.099875, 1.102393], [2.23526, 7.127918, 24.774866], [4.712821, 7.445141, 1.102489], [3.583929, 9.463453, 24.75643], [4.718967, 2.756573, 1.114521], [3.588575, 4.775929, 24.769426], [6.065527, 5.092622, 1.094407], [4.940394, 7.120993, 24.76857], [7.409177, 7.441038, 1.093218], [6.289726, 9.458928, 24.779652], [2.04179, 7.446352, 5.299809], [7.422273, 9.005771, 3.233809], [2.030246, 2.802603, 5.283112], [0.666538, 1.97652, 3.22736], [3.335054, 5.129316, 5.34699], [2.005066, 4.340543, 3.209058], [4.744289, 7.472548, 5.320029], [3.370204, 6.658232, 3.185736], [4.733053, 2.739986, 5.365145], [3.369693, 1.990466, 3.226393], [6.053238, 5.055493, 5.293286], [4.700072, 4.321533, 3.204875], [7.343071, 7.473427, 5.327613], [6.055536, 6.654452, 3.230522], [1.558265, 5.035761, 16.125847], [6.700881, 7.176722, 18.228976], [4.070768, 4.060921, 16.126322], [2.518855, 3.844431, 18.255362], [7.958771, 10.066209, 16.142], [6.410762, 9.90253, 18.197497], [3.69881, 6.718652, 16.146939], [2.16278, 6.456446, 18.209336], [6.211303, 5.712726, 16.149268], [4.68475, 5.531072, 18.282093], [3.313557, 9.406715, 16.105436], [0.44456, 2.135273, 18.22617], [5.810381, 8.40922, 16.139662], [4.286421, 8.168867, 18.235026], [1.581577, 5.043759, 11.865467], [6.775058, 7.164432, 14.016003], [4.085438, 4.041137, 11.847446], [2.53718, 3.819982, 14.012556], [7.941985, 10.058367, 11.868811], [6.400215, 9.846641, 14.018618], [3.688196, 6.71201, 11.853056], [2.152276, 6.488084, 14.012833], [6.205212, 5.713895, 11.866135], [4.662346, 5.493242, 14.02674], [1.957348, 2.356771, 11.859648], [0.41168, 2.147265, 14.008144], [5.815252, 8.384924, 11.868424], [4.269808, 8.164664, 14.023226], [1.66105, 5.028297, 7.638921], [6.796854, 7.171102, 9.757811], [4.075563, 4.047402, 7.62085], [2.545298, 3.796638, 9.7328], [7.909277, 10.077534, 7.64952], [5.038887, 2.796802, 9.761162], [3.672439, 6.661929, 7.591773], [2.14545, 6.488274, 9.720343], [6.204829, 5.738399, 7.673586], [4.660701, 5.485741, 9.727193], [1.955529, 2.302227, 7.6812], [0.402378, 2.138489, 9.73528], [5.836171, 8.359493, 7.612654], [4.286288, 8.141826, 9.74871]]}}], "run_times": ["r²SCAN lattice constants in the DFT code (2 atoms): 54 s on 16 vCPUs (Intel Xeon).", "r²SCAN equation of state in the DFT code (2 atoms): 19 s on 16 vCPUs (AMD EPYC).", "vibrations with the learned potential PET-OMat (96 atoms): 56 s on 16 vCPUs (AMD EPYC).", "search for sites, and vibrations, with the learned potential PET-OMat, 4 runs (80 to 96 atoms): 98 to 204 s each on 16 vCPUs (AMD EPYC).", "r²SCAN relaxation, 13 runs (80 to 96 atoms): 39 to 493 s each on 16 vCPUs (AMD EPYC, Intel Xeon).", "search for the boundary's structure with the learned potential PET-OMat, 3 runs (80 to 88 atoms): 65 to 67 s each on 16 vCPUs (AMD EPYC)."]}